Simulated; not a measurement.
{"series": "XPS shifts: single H atoms in oxygen vacancies in amorphous In–Ga–Zn oxide (In:Ga:Zn = 5:1:6)", "what_changes": "the site", "about": "These values are gathered from the members' own records, and the series may have further members that aren't given here. A pair of members is compared in the methods that have both. The methods disagree on it if two put it in opposite orders, each by more than any stated margin, and it's otherwise too close to tell if one is within that margin. Signs are counted likewise. A percentage is null where the mean size is within the margin. Agreement between methods doesn't show that they're right.", "quantities": [{"quantity": "the change from the perfect film in the mean initial-state shift of the O within 4 Å of the defect at charge −1 (with two electrons trapped on metals), in eV", "methods_and_checks": ["Plane-wave PAW DFT in VASP 6.6.1, with the potentials In_d, Ga_d_GW, Zn, O and H, at 450 eV, in a periodic amorphous cell of about 72 metal atoms, made self-consistent at the one k-point (¼, ¼, ¼). Each run begins with a rough one in PBEsol, which in a charged cell gives a BRMIX warning, as it starts from neutral atoms. Every run is a single point at a structure that r²SCAN relaxed in our DFT code, in a cell that a learned potential had quenched. A defect's structure is a minimum from a search about one site. It needn't be the lowest there, nor its charge the stable one. The cell has one defect for about 100 O, and a uniform background cancels any charge. Its O are matched to the perfect film's by the least movement, which also names any vacant site, and a distance from the defect is from the nearest of that site and its H. r²SCAN and LAK are meta-GGAs, and HSE06 is a screened hybrid. A shift is a core electron's binding energy, as XPS sees it, less its element's mean in the perfect cell. An initial-state shift has no hole, and is that of the depth of r²SCAN's 1s level, for the metals too. A shift with the hole comes from the cost in total energy of taking an electron from one atom's O 1s, In 3d, Ga 2p or Zn 2p shell and out of the cell, while the valence electrons relax, without spin, and the atoms and the other core electrons are held. That cost less the 1s level's depth is set against its mean over eight O, or two atoms of that metal, drawn at random from the perfect cell, and the difference is added to the initial-state shift. A defect's cell is aligned with the perfect one on the levels of the half of the atoms that lie furthest from the defect. The atoms described are any hydroxyl's O, the nearest metal to any H on metal and, where electrons are trapped, the nearby metal or pair of metals whose spheres gain most s electrons in r²SCAN. Beside an H, those must also match the metals that hold the electrons in our DFT code. If that leaves no O or no metal, the most changed one is added, which is that within 4 Å whose 1s level the defect moves most, up or down. In, Ga and Zn count as bonded to O within 2.65, 2.35 and 2.5 Å, and to H within 2.45, 2.2 and 2.25, and H to O within 1.3. An initial-state shift can have the wrong sign beside a defect: in our first 450 or so defects, r²SCAN's hole added 0.4 to 1.0 eV at a hydroxyl, and took 0.3 to 1.0 eV from a metal with trapped electrons, 0.2 ± 0.1 from a hydride's metal and 0.1 ± 0.2 from an O beside a vacancy. Beside a charged defect that was alone, with no free carriers, the shifts would be roughly 0.2 eV higher for each positive charge and lower for each negative one, which can be 100% of them, and that isn't added. The few drawn atoms leave the zero of the shifts with a hole unsure by about 0.04 eV, or 8% of a shift of 0.5 eV. In five defects' cells, a cutoff of 600 eV or four k-points moved r²SCAN's shifts by at most 0.01 eV, or 2% of their mean size. Between gases, such shifts were within about 5% of those of PySCF with all electrons, though each metal had only two or three gases. No larger cell was tried, and no second code has repeated a film. Against hydroxyls' measured O 1s shifts in eight crystalline hydroxides and oxyhydroxides, r²SCAN's were 14% (0.16 eV) off on average, mostly too small, which passes our bar of 25%. LAK's and HSE06's were 12% off. In amorphous InGaZnO₄, ZnGa₂O₄ and ZnAl₂O₄, seven separations of O 1s from a metal's line, less the same in that metal's own oxide, were 92% (0.23 eV) off in r²SCAN, which misses that bar, though the sources themselves scatter by 0.1 to 0.3 eV. The shifts of metal–metal bonds in GaSe and InSe had the right sign and were 33% too small, but are too few for a test. No shift at a vacancy or a hydride was checked."], "members": [{"member": "cell 1, site 137", "note": "Its form is shallow in r²SCAN, and may ionise in a larger cell. Its form is of a sort that in HSE06 is almost never as stable as charge +1, except in Ga-rich films with no In.", "r²SCAN": -0.05}, {"member": "cell 1, site 138", "note": "Its form is shallow in r²SCAN, and may ionise in a larger cell. Its form leaves a lasting rearrangement of the film. Its form lies over another that a wider search found at its site. Its form is of a sort that in HSE06 is almost never as stable as charge +1, except in Ga-rich films with no In.", "r²SCAN": 0.06}, {"member": "cell 1, site 138, from a later search", "note": "Its form is shallow in r²SCAN, and may ionise in a larger cell. Its form is of a sort that in HSE06 is almost never as stable as charge +1, except in Ga-rich films with no In.", "r²SCAN": -0.18}, {"member": "cell 1, site 149", "note": "Its form is shallow in r²SCAN, and may ionise in a larger cell. Its form leaves a lasting rearrangement of the film. Its form lies over another that a wider search found at its site. Its form is of a sort that in HSE06 is almost never as stable as charge +1, except in Ga-rich films with no In.", "r²SCAN": -0.02}, {"member": "cell 2, site 109", "note": "Its form is shallow in r²SCAN, and may ionise in a larger cell. Its form lies over another that a wider search found at its site. Its form is of a sort that in HSE06 is almost never as stable as charge +1, except in Ga-rich films with no In.", "r²SCAN": -0.05}, {"member": "cell 2, site 109, from a later search", "note": "Its form is shallow in r²SCAN, and may ionise in a larger cell. Its form lies over another that a wider search found at its site. Its form is of a sort that in HSE06 is almost never as stable as charge +1, except in Ga-rich films with no In.", "r²SCAN": -0.03}, {"member": "cell 2, site 133", "note": "Its form is shallow in r²SCAN, and may ionise in a larger cell. Its form lies over another that a wider search found at its site. Its form is of a sort that in HSE06 is almost never as stable as charge +1, except in Ga-rich films with no In.", "r²SCAN": -0.01}, {"member": "cell 2, site 133, from a later search", "note": "Its form is of a sort that in HSE06 is almost never as stable as charge +1, except in Ga-rich films with no In. Its form relaxes to another structure in HSE06.", "r²SCAN": 0.04}, {"member": "cell 2, site 145", "note": "Its form is shallow in r²SCAN, and may ionise in a larger cell. Its form leaves a lasting rearrangement of the film. Its form lies over another that a wider search found at its site. Its form is of a sort that in HSE06 is almost never as stable as charge +1, except in Ga-rich films with no In.", "r²SCAN": 0.02}, {"member": "cell 3, site 73", "note": "Its form lies over another that a wider search found at its site. Its form is of a sort that in HSE06 is almost never as stable as charge +1, except in Ga-rich films with no In. Its form relaxes to another structure in HSE06.", "r²SCAN": -0.04}, {"member": "cell 3, site 73, from a later search", "note": "Its form is shallow in r²SCAN, and may ionise in a larger cell. Its form is of a sort that in HSE06 is almost never as stable as charge +1, except in Ga-rich films with no In.", "r²SCAN": -0.18}, {"member": "cell 3, site 79", "note": "Its form leaves a lasting rearrangement of the film. Its form is of a sort that in HSE06 is almost never as stable as charge +1, except in Ga-rich films with no In.", "r²SCAN": 0.06}, {"member": "cell 3, site 97", "note": "Its form is shallow in r²SCAN, and may ionise in a larger cell. Its form lies over another that a wider search found at its site. Its form is of a sort that in HSE06 is almost never as stable as charge +1, except in Ga-rich films with no In.", "r²SCAN": -0.03}, {"member": "cell 3, site 97, from a later search", "note": "Its form is shallow in r²SCAN, and may ionise in a larger cell. Its form is of a sort that in HSE06 is almost never as stable as charge +1, except in Ga-rich films with no In.", "r²SCAN": -0.07}, {"member": "cell 4, site 115", "note": "Its form is shallow in r²SCAN, and may ionise in a larger cell. Its form lies over another that a wider search found at its site. Its form is of a sort that in HSE06 is almost never as stable as charge +1, except in Ga-rich films with no In.", "r²SCAN": 0.04}, {"member": "cell 4, site 151", "note": "Its form is shallow in r²SCAN, and may ionise in a larger cell. Its form is of a sort that in HSE06 is almost never as stable as charge +1, except in Ga-rich films with no In.", "r²SCAN": -0.13}, {"member": "cell 4, site 81", "note": "Its form is shallow in r²SCAN, and may ionise in a larger cell. Its form lies over another that a wider search found at its site. Its form is of a sort that in HSE06 is almost never as stable as charge +1, except in Ga-rich films with no In.", "r²SCAN": -0.14}, {"member": "cell 4, site 81, from a later search", "note": "Its form is shallow in r²SCAN, and may ionise in a larger cell. Its form lies over another that a wider search found at its site. Its form is of a sort that in HSE06 is almost never as stable as charge +1, except in Ga-rich films with no In. Its form relaxes to another structure in HSE06.", "r²SCAN": -0.02}, {"member": "cell 5, site 123", "note": "Its form is shallow in r²SCAN, and may ionise in a larger cell. Its form lies over another that a wider search found at its site. Its form is of a sort that in HSE06 is almost never as stable as charge +1, except in Ga-rich films with no In.", "r²SCAN": -0.04}, {"member": "cell 5, site 148", "note": "Its form is shallow in r²SCAN, and may ionise in a larger cell. Its form is of a sort that in HSE06 is almost never as stable as charge +1, except in Ga-rich films with no In.", "r²SCAN": -0.08}, {"member": "cell 5, site 76", "note": "Its form is shallow in r²SCAN, and may ionise in a larger cell. Its form is of a sort that in HSE06 is almost never as stable as charge +1, except in Ga-rich films with no In.", "r²SCAN": -0.16}, {"member": "cell 6, site 120", "note": "Its form is shallow in r²SCAN, and may ionise in a larger cell. Its form is of a sort that in HSE06 is almost never as stable as charge +1, except in Ga-rich films with no In.", "r²SCAN": -0.04}, {"member": "cell 6, site 130", "note": "Its form lies over another that a wider search found at its site. Its form is of a sort that in HSE06 is almost never as stable as charge +1, except in Ga-rich films with no In.", "r²SCAN": 0.09}, {"member": "cell 6, site 130, from a later search", "note": "Its form is shallow in r²SCAN, and may ionise in a larger cell. Its form lies over another that a wider search found at its site. Its form is of a sort that in HSE06 is almost never as stable as charge +1, except in Ga-rich films with no In.", "r²SCAN": -0.04}, {"member": "cell 7, site 100", "note": "Its form lies over another that a wider search found at its site. Its form is of a sort that in HSE06 is almost never as stable as charge +1, except in Ga-rich films with no In.", "r²SCAN": -0.09}, {"member": "cell 7, site 101", "note": "Its form is shallow in r²SCAN, and may ionise in a larger cell. Its form lies over another that a wider search found at its site. Its form is of a sort that in HSE06 is almost never as stable as charge +1, except in Ga-rich films with no In.", "r²SCAN": -0.04}, {"member": "cell 7, site 101, from a later search", "note": "Its form is shallow in r²SCAN, and may ionise in a larger cell. Its form lies over another that a wider search found at its site. Its form is of a sort that in HSE06 is almost never as stable as charge +1, except in Ga-rich films with no In.", "r²SCAN": -0.17}, {"member": "cell 7, site 121", "note": "Its form is shallow in r²SCAN, and may ionise in a larger cell. Its form lies over another that a wider search found at its site. Its form is of a sort that in HSE06 is almost never as stable as charge +1, except in Ga-rich films with no In.", "r²SCAN": -0.12}]}, {"quantity": "the change from the perfect film in the number of the cell's O with an initial-state shift of over +0.8 eV at charge −1 (with two electrons trapped on metals)", "methods_and_checks": ["Plane-wave PAW DFT in VASP 6.6.1, with the potentials In_d, Ga_d_GW, Zn, O and H, at 450 eV, in a periodic amorphous cell of about 72 metal atoms, made self-consistent at the one k-point (¼, ¼, ¼). Each run begins with a rough one in PBEsol, which in a charged cell gives a BRMIX warning, as it starts from neutral atoms. Every run is a single point at a structure that r²SCAN relaxed in our DFT code, in a cell that a learned potential had quenched. A defect's structure is a minimum from a search about one site. It needn't be the lowest there, nor its charge the stable one. The cell has one defect for about 100 O, and a uniform background cancels any charge. Its O are matched to the perfect film's by the least movement, which also names any vacant site, and a distance from the defect is from the nearest of that site and its H. r²SCAN and LAK are meta-GGAs, and HSE06 is a screened hybrid. A shift is a core electron's binding energy, as XPS sees it, less its element's mean in the perfect cell. An initial-state shift has no hole, and is that of the depth of r²SCAN's 1s level, for the metals too. A shift with the hole comes from the cost in total energy of taking an electron from one atom's O 1s, In 3d, Ga 2p or Zn 2p shell and out of the cell, while the valence electrons relax, without spin, and the atoms and the other core electrons are held. That cost less the 1s level's depth is set against its mean over eight O, or two atoms of that metal, drawn at random from the perfect cell, and the difference is added to the initial-state shift. A defect's cell is aligned with the perfect one on the levels of the half of the atoms that lie furthest from the defect. The atoms described are any hydroxyl's O, the nearest metal to any H on metal and, where electrons are trapped, the nearby metal or pair of metals whose spheres gain most s electrons in r²SCAN. Beside an H, those must also match the metals that hold the electrons in our DFT code. If that leaves no O or no metal, the most changed one is added, which is that within 4 Å whose 1s level the defect moves most, up or down. In, Ga and Zn count as bonded to O within 2.65, 2.35 and 2.5 Å, and to H within 2.45, 2.2 and 2.25, and H to O within 1.3. An initial-state shift can have the wrong sign beside a defect: in our first 450 or so defects, r²SCAN's hole added 0.4 to 1.0 eV at a hydroxyl, and took 0.3 to 1.0 eV from a metal with trapped electrons, 0.2 ± 0.1 from a hydride's metal and 0.1 ± 0.2 from an O beside a vacancy. Beside a charged defect that was alone, with no free carriers, the shifts would be roughly 0.2 eV higher for each positive charge and lower for each negative one, which can be 100% of them, and that isn't added. The few drawn atoms leave the zero of the shifts with a hole unsure by about 0.04 eV, or 8% of a shift of 0.5 eV. In five defects' cells, a cutoff of 600 eV or four k-points moved r²SCAN's shifts by at most 0.01 eV, or 2% of their mean size. Between gases, such shifts were within about 5% of those of PySCF with all electrons, though each metal had only two or three gases. No larger cell was tried, and no second code has repeated a film. Against hydroxyls' measured O 1s shifts in eight crystalline hydroxides and oxyhydroxides, r²SCAN's were 14% (0.16 eV) off on average, mostly too small, which passes our bar of 25%. LAK's and HSE06's were 12% off. In amorphous InGaZnO₄, ZnGa₂O₄ and ZnAl₂O₄, seven separations of O 1s from a metal's line, less the same in that metal's own oxide, were 92% (0.23 eV) off in r²SCAN, which misses that bar, though the sources themselves scatter by 0.1 to 0.3 eV. The shifts of metal–metal bonds in GaSe and InSe had the right sign and were 33% too small, but are too few for a test. No shift at a vacancy or a hydride was checked."], "members": [{"member": "cell 1, site 137", "note": "Its form is shallow in r²SCAN, and may ionise in a larger cell. Its form is of a sort that in HSE06 is almost never as stable as charge +1, except in Ga-rich films with no In.", "r²SCAN": 0.0}, {"member": "cell 1, site 138", "note": "Its form is shallow in r²SCAN, and may ionise in a larger cell. Its form leaves a lasting rearrangement of the film. Its form lies over another that a wider search found at its site. Its form is of a sort that in HSE06 is almost never as stable as charge +1, except in Ga-rich films with no In.", "r²SCAN": 2.0}, {"member": "cell 1, site 138, from a later search", "note": "Its form is shallow in r²SCAN, and may ionise in a larger cell. Its form is of a sort that in HSE06 is almost never as stable as charge +1, except in Ga-rich films with no In.", "r²SCAN": 0.0}, {"member": "cell 1, site 149", "note": "Its form is shallow in r²SCAN, and may ionise in a larger cell. Its form leaves a lasting rearrangement of the film. Its form lies over another that a wider search found at its site. Its form is of a sort that in HSE06 is almost never as stable as charge +1, except in Ga-rich films with no In.", "r²SCAN": 1.0}, {"member": "cell 2, site 109", "note": "Its form is shallow in r²SCAN, and may ionise in a larger cell. Its form lies over another that a wider search found at its site. Its form is of a sort that in HSE06 is almost never as stable as charge +1, except in Ga-rich films with no In.", "r²SCAN": 0.0}, {"member": "cell 2, site 109, from a later search", "note": "Its form is shallow in r²SCAN, and may ionise in a larger cell. Its form lies over another that a wider search found at its site. Its form is of a sort that in HSE06 is almost never as stable as charge +1, except in Ga-rich films with no In.", "r²SCAN": 0.0}, {"member": "cell 2, site 133", "note": "Its form is shallow in r²SCAN, and may ionise in a larger cell. Its form lies over another that a wider search found at its site. Its form is of a sort that in HSE06 is almost never as stable as charge +1, except in Ga-rich films with no In.", "r²SCAN": 1.0}, {"member": "cell 2, site 133, from a later search", "note": "Its form is of a sort that in HSE06 is almost never as stable as charge +1, except in Ga-rich films with no In. Its form relaxes to another structure in HSE06.", "r²SCAN": 2.0}, {"member": "cell 2, site 145", "note": "Its form is shallow in r²SCAN, and may ionise in a larger cell. Its form leaves a lasting rearrangement of the film. Its form lies over another that a wider search found at its site. Its form is of a sort that in HSE06 is almost never as stable as charge +1, except in Ga-rich films with no In.", "r²SCAN": 0.0}, {"member": "cell 3, site 73", "note": "Its form lies over another that a wider search found at its site. Its form is of a sort that in HSE06 is almost never as stable as charge +1, except in Ga-rich films with no In. Its form relaxes to another structure in HSE06.", "r²SCAN": 0.0}, {"member": "cell 3, site 73, from a later search", "note": "Its form is shallow in r²SCAN, and may ionise in a larger cell. Its form is of a sort that in HSE06 is almost never as stable as charge +1, except in Ga-rich films with no In.", "r²SCAN": 0.0}, {"member": "cell 3, site 79", "note": "Its form leaves a lasting rearrangement of the film. Its form is of a sort that in HSE06 is almost never as stable as charge +1, except in Ga-rich films with no In.", "r²SCAN": -1.0}, {"member": "cell 3, site 97", "note": "Its form is shallow in r²SCAN, and may ionise in a larger cell. Its form lies over another that a wider search found at its site. Its form is of a sort that in HSE06 is almost never as stable as charge +1, except in Ga-rich films with no In.", "r²SCAN": 0.0}, {"member": "cell 3, site 97, from a later search", "note": "Its form is shallow in r²SCAN, and may ionise in a larger cell. Its form is of a sort that in HSE06 is almost never as stable as charge +1, except in Ga-rich films with no In.", "r²SCAN": 0.0}, {"member": "cell 4, site 115", "note": "Its form is shallow in r²SCAN, and may ionise in a larger cell. Its form lies over another that a wider search found at its site. Its form is of a sort that in HSE06 is almost never as stable as charge +1, except in Ga-rich films with no In.", "r²SCAN": 0.0}, {"member": "cell 4, site 151", "note": "Its form is shallow in r²SCAN, and may ionise in a larger cell. Its form is of a sort that in HSE06 is almost never as stable as charge +1, except in Ga-rich films with no In.", "r²SCAN": 0.0}, {"member": "cell 4, site 81", "note": "Its form is shallow in r²SCAN, and may ionise in a larger cell. Its form lies over another that a wider search found at its site. Its form is of a sort that in HSE06 is almost never as stable as charge +1, except in Ga-rich films with no In.", "r²SCAN": 0.0}, {"member": "cell 4, site 81, from a later search", "note": "Its form is shallow in r²SCAN, and may ionise in a larger cell. Its form lies over another that a wider search found at its site. Its form is of a sort that in HSE06 is almost never as stable as charge +1, except in Ga-rich films with no In. Its form relaxes to another structure in HSE06.", "r²SCAN": 0.0}, {"member": "cell 5, site 123", "note": "Its form is shallow in r²SCAN, and may ionise in a larger cell. Its form lies over another that a wider search found at its site. Its form is of a sort that in HSE06 is almost never as stable as charge +1, except in Ga-rich films with no In.", "r²SCAN": -2.0}, {"member": "cell 5, site 148", "note": "Its form is shallow in r²SCAN, and may ionise in a larger cell. Its form is of a sort that in HSE06 is almost never as stable as charge +1, except in Ga-rich films with no In.", "r²SCAN": -1.0}, {"member": "cell 5, site 76", "note": "Its form is shallow in r²SCAN, and may ionise in a larger cell. Its form is of a sort that in HSE06 is almost never as stable as charge +1, except in Ga-rich films with no In.", "r²SCAN": 0.0}, {"member": "cell 6, site 120", "note": "Its form is shallow in r²SCAN, and may ionise in a larger cell. Its form is of a sort that in HSE06 is almost never as stable as charge +1, except in Ga-rich films with no In.", "r²SCAN": -1.0}, {"member": "cell 6, site 130", "note": "Its form lies over another that a wider search found at its site. Its form is of a sort that in HSE06 is almost never as stable as charge +1, except in Ga-rich films with no In.", "r²SCAN": 0.0}, {"member": "cell 6, site 130, from a later search", "note": "Its form is shallow in r²SCAN, and may ionise in a larger cell. Its form lies over another that a wider search found at its site. Its form is of a sort that in HSE06 is almost never as stable as charge +1, except in Ga-rich films with no In.", "r²SCAN": 0.0}, {"member": "cell 7, site 100", "note": "Its form lies over another that a wider search found at its site. Its form is of a sort that in HSE06 is almost never as stable as charge +1, except in Ga-rich films with no In.", "r²SCAN": 0.0}, {"member": "cell 7, site 101", "note": "Its form is shallow in r²SCAN, and may ionise in a larger cell. Its form lies over another that a wider search found at its site. Its form is of a sort that in HSE06 is almost never as stable as charge +1, except in Ga-rich films with no In.", "r²SCAN": 0.0}, {"member": "cell 7, site 101, from a later search", "note": "Its form is shallow in r²SCAN, and may ionise in a larger cell. Its form lies over another that a wider search found at its site. Its form is of a sort that in HSE06 is almost never as stable as charge +1, except in Ga-rich films with no In.", "r²SCAN": 0.0}, {"member": "cell 7, site 121", "note": "Its form is shallow in r²SCAN, and may ionise in a larger cell. Its form lies over another that a wider search found at its site. Its form is of a sort that in HSE06 is almost never as stable as charge +1, except in Ga-rich films with no In.", "r²SCAN": -1.0}]}, {"quantity": "the change from the perfect film in the mean initial-state shift of the O within 4 Å of the defect at charge +1, in eV", "methods_and_checks": ["Plane-wave PAW DFT in VASP 6.6.1, with the potentials In_d, Ga_d_GW, Zn, O and H, at 450 eV, in a periodic amorphous cell of about 72 metal atoms, made self-consistent at the one k-point (¼, ¼, ¼). Each run begins with a rough one in PBEsol, which in a charged cell gives a BRMIX warning, as it starts from neutral atoms. Every run is a single point at a structure that r²SCAN relaxed in our DFT code, in a cell that a learned potential had quenched. A defect's structure is a minimum from a search about one site. It needn't be the lowest there, nor its charge the stable one. The cell has one defect for about 100 O, and a uniform background cancels any charge. Its O are matched to the perfect film's by the least movement, which also names any vacant site, and a distance from the defect is from the nearest of that site and its H. r²SCAN and LAK are meta-GGAs, and HSE06 is a screened hybrid. A shift is a core electron's binding energy, as XPS sees it, less its element's mean in the perfect cell. An initial-state shift has no hole, and is that of the depth of r²SCAN's 1s level, for the metals too. A shift with the hole comes from the cost in total energy of taking an electron from one atom's O 1s, In 3d, Ga 2p or Zn 2p shell and out of the cell, while the valence electrons relax, without spin, and the atoms and the other core electrons are held. That cost less the 1s level's depth is set against its mean over eight O, or two atoms of that metal, drawn at random from the perfect cell, and the difference is added to the initial-state shift. A defect's cell is aligned with the perfect one on the levels of the half of the atoms that lie furthest from the defect. The atoms described are any hydroxyl's O, the nearest metal to any H on metal and, where electrons are trapped, the nearby metal or pair of metals whose spheres gain most s electrons in r²SCAN. Beside an H, those must also match the metals that hold the electrons in our DFT code. If that leaves no O or no metal, the most changed one is added, which is that within 4 Å whose 1s level the defect moves most, up or down. In, Ga and Zn count as bonded to O within 2.65, 2.35 and 2.5 Å, and to H within 2.45, 2.2 and 2.25, and H to O within 1.3. An initial-state shift can have the wrong sign beside a defect: in our first 450 or so defects, r²SCAN's hole added 0.4 to 1.0 eV at a hydroxyl, and took 0.3 to 1.0 eV from a metal with trapped electrons, 0.2 ± 0.1 from a hydride's metal and 0.1 ± 0.2 from an O beside a vacancy. Beside a charged defect that was alone, with no free carriers, the shifts would be roughly 0.2 eV higher for each positive charge and lower for each negative one, which can be 100% of them, and that isn't added. The few drawn atoms leave the zero of the shifts with a hole unsure by about 0.04 eV, or 8% of a shift of 0.5 eV. In five defects' cells, a cutoff of 600 eV or four k-points moved r²SCAN's shifts by at most 0.01 eV, or 2% of their mean size. Between gases, such shifts were within about 5% of those of PySCF with all electrons, though each metal had only two or three gases. No larger cell was tried, and no second code has repeated a film. Against hydroxyls' measured O 1s shifts in eight crystalline hydroxides and oxyhydroxides, r²SCAN's were 14% (0.16 eV) off on average, mostly too small, which passes our bar of 25%. LAK's and HSE06's were 12% off. In amorphous InGaZnO₄, ZnGa₂O₄ and ZnAl₂O₄, seven separations of O 1s from a metal's line, less the same in that metal's own oxide, were 92% (0.23 eV) off in r²SCAN, which misses that bar, though the sources themselves scatter by 0.1 to 0.3 eV. The shifts of metal–metal bonds in GaSe and InSe had the right sign and were 33% too small, but are too few for a test. No shift at a vacancy or a hydride was checked."], "members": [{"member": "cell 1, site 137", "r²SCAN": 0.16}, {"member": "cell 1, site 138", "r²SCAN": 0.0}, {"member": "cell 1, site 149", "r²SCAN": 0.2}, {"member": "cell 2, site 109", "note": "Its form leaves a lasting rearrangement of the film.", "r²SCAN": 0.05}, {"member": "cell 2, site 133", "r²SCAN": 0.12}, {"member": "cell 2, site 145", "note": "Its form lies over another that a wider search found at its site.", "r²SCAN": 0.15}, {"member": "cell 3, site 73", "r²SCAN": 0.0}, {"member": "cell 3, site 79", "r²SCAN": 0.11}, {"member": "cell 3, site 97", "r²SCAN": 0.14}, {"member": "cell 4, site 115", "r²SCAN": 0.19}, {"member": "cell 4, site 151", "r²SCAN": 0.13}, {"member": "cell 4, site 81", "r²SCAN": 0.08}, {"member": "cell 5, site 123", "r²SCAN": 0.16}, {"member": "cell 5, site 148", "note": "Its form leaves a lasting rearrangement of the film.", "r²SCAN": -0.01}, {"member": "cell 5, site 76", "r²SCAN": 0.05}, {"member": "cell 6, site 120", "r²SCAN": 0.06}, {"member": "cell 6, site 130", "note": "Its form leaves a lasting rearrangement of the film.", "r²SCAN": -0.04}, {"member": "cell 6, site 133", "r²SCAN": 0.13}, {"member": "cell 7, site 100", "r²SCAN": 0.04}, {"member": "cell 7, site 101", "note": "Its form leaves a lasting rearrangement of the film.", "r²SCAN": 0.12}, {"member": "cell 7, site 121", "r²SCAN": 0.09}]}, {"quantity": "the change from the perfect film in the number of the cell's O with an initial-state shift of over +0.8 eV at charge +1", "methods_and_checks": ["Plane-wave PAW DFT in VASP 6.6.1, with the potentials In_d, Ga_d_GW, Zn, O and H, at 450 eV, in a periodic amorphous cell of about 72 metal atoms, made self-consistent at the one k-point (¼, ¼, ¼). Each run begins with a rough one in PBEsol, which in a charged cell gives a BRMIX warning, as it starts from neutral atoms. Every run is a single point at a structure that r²SCAN relaxed in our DFT code, in a cell that a learned potential had quenched. A defect's structure is a minimum from a search about one site. It needn't be the lowest there, nor its charge the stable one. The cell has one defect for about 100 O, and a uniform background cancels any charge. Its O are matched to the perfect film's by the least movement, which also names any vacant site, and a distance from the defect is from the nearest of that site and its H. r²SCAN and LAK are meta-GGAs, and HSE06 is a screened hybrid. A shift is a core electron's binding energy, as XPS sees it, less its element's mean in the perfect cell. An initial-state shift has no hole, and is that of the depth of r²SCAN's 1s level, for the metals too. A shift with the hole comes from the cost in total energy of taking an electron from one atom's O 1s, In 3d, Ga 2p or Zn 2p shell and out of the cell, while the valence electrons relax, without spin, and the atoms and the other core electrons are held. That cost less the 1s level's depth is set against its mean over eight O, or two atoms of that metal, drawn at random from the perfect cell, and the difference is added to the initial-state shift. A defect's cell is aligned with the perfect one on the levels of the half of the atoms that lie furthest from the defect. The atoms described are any hydroxyl's O, the nearest metal to any H on metal and, where electrons are trapped, the nearby metal or pair of metals whose spheres gain most s electrons in r²SCAN. Beside an H, those must also match the metals that hold the electrons in our DFT code. If that leaves no O or no metal, the most changed one is added, which is that within 4 Å whose 1s level the defect moves most, up or down. In, Ga and Zn count as bonded to O within 2.65, 2.35 and 2.5 Å, and to H within 2.45, 2.2 and 2.25, and H to O within 1.3. An initial-state shift can have the wrong sign beside a defect: in our first 450 or so defects, r²SCAN's hole added 0.4 to 1.0 eV at a hydroxyl, and took 0.3 to 1.0 eV from a metal with trapped electrons, 0.2 ± 0.1 from a hydride's metal and 0.1 ± 0.2 from an O beside a vacancy. Beside a charged defect that was alone, with no free carriers, the shifts would be roughly 0.2 eV higher for each positive charge and lower for each negative one, which can be 100% of them, and that isn't added. The few drawn atoms leave the zero of the shifts with a hole unsure by about 0.04 eV, or 8% of a shift of 0.5 eV. In five defects' cells, a cutoff of 600 eV or four k-points moved r²SCAN's shifts by at most 0.01 eV, or 2% of their mean size. Between gases, such shifts were within about 5% of those of PySCF with all electrons, though each metal had only two or three gases. No larger cell was tried, and no second code has repeated a film. Against hydroxyls' measured O 1s shifts in eight crystalline hydroxides and oxyhydroxides, r²SCAN's were 14% (0.16 eV) off on average, mostly too small, which passes our bar of 25%. LAK's and HSE06's were 12% off. In amorphous InGaZnO₄, ZnGa₂O₄ and ZnAl₂O₄, seven separations of O 1s from a metal's line, less the same in that metal's own oxide, were 92% (0.23 eV) off in r²SCAN, which misses that bar, though the sources themselves scatter by 0.1 to 0.3 eV. The shifts of metal–metal bonds in GaSe and InSe had the right sign and were 33% too small, but are too few for a test. No shift at a vacancy or a hydride was checked."], "members": [{"member": "cell 1, site 137", "r²SCAN": 2.0}, {"member": "cell 1, site 138", "r²SCAN": 1.0}, {"member": "cell 1, site 149", "r²SCAN": 1.0}, {"member": "cell 2, site 109", "note": "Its form leaves a lasting rearrangement of the film.", "r²SCAN": 2.0}, {"member": "cell 2, site 133", "r²SCAN": 1.0}, {"member": "cell 2, site 145", "note": "Its form lies over another that a wider search found at its site.", "r²SCAN": 1.0}, {"member": "cell 3, site 73", "r²SCAN": -1.0}, {"member": "cell 3, site 79", "r²SCAN": 0.0}, {"member": "cell 3, site 97", "r²SCAN": 1.0}, {"member": "cell 4, site 115", "r²SCAN": 0.0}, {"member": "cell 4, site 151", "r²SCAN": 0.0}, {"member": "cell 4, site 81", "r²SCAN": 1.0}, {"member": "cell 5, site 123", "r²SCAN": 0.0}, {"member": "cell 5, site 148", "note": "Its form leaves a lasting rearrangement of the film.", "r²SCAN": 0.0}, {"member": "cell 5, site 76", "r²SCAN": 1.0}, {"member": "cell 6, site 120", "r²SCAN": 0.0}, {"member": "cell 6, site 130", "note": "Its form leaves a lasting rearrangement of the film.", "r²SCAN": -1.0}, {"member": "cell 6, site 133", "r²SCAN": 1.0}, {"member": "cell 7, site 100", "r²SCAN": 0.0}, {"member": "cell 7, site 101", "note": "Its form leaves a lasting rearrangement of the film.", "r²SCAN": 1.0}, {"member": "cell 7, site 121", "r²SCAN": 1.0}]}, {"quantity": "the O 1s shift of the most changed O within 4 Å at charge +1, with the hole, in eV", "methods_and_checks": ["Plane-wave PAW DFT in VASP 6.6.1, with the potentials In_d, Ga_d_GW, Zn, O and H, at 450 eV, in a periodic amorphous cell of about 72 metal atoms, made self-consistent at the one k-point (¼, ¼, ¼). Each run begins with a rough one in PBEsol, which in a charged cell gives a BRMIX warning, as it starts from neutral atoms. Every run is a single point at a structure that r²SCAN relaxed in our DFT code, in a cell that a learned potential had quenched. A defect's structure is a minimum from a search about one site. It needn't be the lowest there, nor its charge the stable one. The cell has one defect for about 100 O, and a uniform background cancels any charge. Its O are matched to the perfect film's by the least movement, which also names any vacant site, and a distance from the defect is from the nearest of that site and its H. r²SCAN and LAK are meta-GGAs, and HSE06 is a screened hybrid. A shift is a core electron's binding energy, as XPS sees it, less its element's mean in the perfect cell. An initial-state shift has no hole, and is that of the depth of r²SCAN's 1s level, for the metals too. A shift with the hole comes from the cost in total energy of taking an electron from one atom's O 1s, In 3d, Ga 2p or Zn 2p shell and out of the cell, while the valence electrons relax, without spin, and the atoms and the other core electrons are held. That cost less the 1s level's depth is set against its mean over eight O, or two atoms of that metal, drawn at random from the perfect cell, and the difference is added to the initial-state shift. A defect's cell is aligned with the perfect one on the levels of the half of the atoms that lie furthest from the defect. The atoms described are any hydroxyl's O, the nearest metal to any H on metal and, where electrons are trapped, the nearby metal or pair of metals whose spheres gain most s electrons in r²SCAN. Beside an H, those must also match the metals that hold the electrons in our DFT code. If that leaves no O or no metal, the most changed one is added, which is that within 4 Å whose 1s level the defect moves most, up or down. In, Ga and Zn count as bonded to O within 2.65, 2.35 and 2.5 Å, and to H within 2.45, 2.2 and 2.25, and H to O within 1.3. An initial-state shift can have the wrong sign beside a defect: in our first 450 or so defects, r²SCAN's hole added 0.4 to 1.0 eV at a hydroxyl, and took 0.3 to 1.0 eV from a metal with trapped electrons, 0.2 ± 0.1 from a hydride's metal and 0.1 ± 0.2 from an O beside a vacancy. Beside a charged defect that was alone, with no free carriers, the shifts would be roughly 0.2 eV higher for each positive charge and lower for each negative one, which can be 100% of them, and that isn't added. The few drawn atoms leave the zero of the shifts with a hole unsure by about 0.04 eV, or 8% of a shift of 0.5 eV. In five defects' cells, a cutoff of 600 eV or four k-points moved r²SCAN's shifts by at most 0.01 eV, or 2% of their mean size. Between gases, such shifts were within about 5% of those of PySCF with all electrons, though each metal had only two or three gases. No larger cell was tried, and no second code has repeated a film. Against hydroxyls' measured O 1s shifts in eight crystalline hydroxides and oxyhydroxides, r²SCAN's were 14% (0.16 eV) off on average, mostly too small, which passes our bar of 25%. LAK's and HSE06's were 12% off. In amorphous InGaZnO₄, ZnGa₂O₄ and ZnAl₂O₄, seven separations of O 1s from a metal's line, less the same in that metal's own oxide, were 92% (0.23 eV) off in r²SCAN, which misses that bar, though the sources themselves scatter by 0.1 to 0.3 eV. The shifts of metal–metal bonds in GaSe and InSe had the right sign and were 33% too small, but are too few for a test. No shift at a vacancy or a hydride was checked."], "members": [{"member": "cell 1, site 137, O 117 (In2Zn2)", "r²SCAN": 0.04, "LAK": 0.06, "HSE06": 0.06}, {"member": "cell 1, site 138, O 158 (In2Ga)", "r²SCAN": 0.11, "LAK": 0.16, "HSE06": 0.13}, {"member": "cell 1, site 149, O 82 (InZn3)", "r²SCAN": 0.13, "LAK": 0.1, "HSE06": 0.14}, {"member": "cell 2, site 109, O 74 (In2Zn)", "note": "Its form leaves a lasting rearrangement of the film.", "r²SCAN": -0.67, "LAK": -0.67, "HSE06": -0.68}, {"member": "cell 2, site 133, O 97 (In4)", "r²SCAN": 0.13, "LAK": 0.16, "HSE06": 0.17}, {"member": "cell 2, site 145, O 118 (In2Ga)", "note": "Its form lies over another that a wider search found at its site.", "r²SCAN": 0.33, "LAK": 0.36, "HSE06": 0.37}, {"member": "cell 3, site 73, O 149 (InZn3)", "r²SCAN": 0.03, "LAK": -0.01, "HSE06": 0.03}, {"member": "cell 3, site 79, O 93 (InZn3)", "r²SCAN": -0.13, "LAK": -0.16, "HSE06": -0.16}, {"member": "cell 3, site 97, O 123 (In4)", "r²SCAN": 0.21, "LAK": 0.24, "HSE06": 0.27}, {"member": "cell 4, site 115, O 79 (In2GaZn)", "r²SCAN": 0.78, "LAK": 0.83, "HSE06": 0.84}, {"member": "cell 4, site 151, O 103 (In2Zn2)", "r²SCAN": 0.2, "LAK": 0.2, "HSE06": 0.21}, {"member": "cell 4, site 81, O 74 (InZn3)", "r²SCAN": 0.11, "LAK": 0.11, "HSE06": 0.08}, {"member": "cell 5, site 123, O 119 (In2Zn)", "r²SCAN": 0.11, "LAK": 0.11, "HSE06": 0.11}, {"member": "cell 5, site 148, O 114 (GaZn3)", "note": "Its form leaves a lasting rearrangement of the film.", "r²SCAN": -0.36, "LAK": -0.4, "HSE06": -0.42}, {"member": "cell 5, site 76, O 79 (InZn3)", "r²SCAN": 0.43, "LAK": 0.46, "HSE06": 0.42}, {"member": "cell 6, site 120, O 73 (In2Ga)", "r²SCAN": 0.33, "LAK": 0.37, "HSE06": 0.34}, {"member": "cell 6, site 130, O 103 (InZn3)", "note": "Its form leaves a lasting rearrangement of the film.", "r²SCAN": -0.52, "LAK": -0.54, "HSE06": -0.55}, {"member": "cell 6, site 133, O 83 (In3)", "r²SCAN": -0.17, "LAK": -0.17, "HSE06": -0.15}, {"member": "cell 7, site 100, O 125 (In3Zn)", "r²SCAN": 0.53, "LAK": 0.56, "HSE06": 0.58}, {"member": "cell 7, site 101, O 152 (InZn3)", "note": "Its form leaves a lasting rearrangement of the film.", "r²SCAN": 0.76, "LAK": 0.76, "HSE06": 0.78}, {"member": "cell 7, site 121, O 120 (In2Zn)", "r²SCAN": 0.77, "LAK": 0.8, "HSE06": 0.85}], "agreement": {"margin": 0.05, "all methods": {"on_each_member's_sign": {"agree": 19, "disagree": 0, "too_close_to_tell": 2}, "on_each_pair's_order": {"agree": 186, "disagree": 0, "too_close_to_tell": 24}}, "LAK against r²SCAN": {"on_each_member's_sign": {"agree": 19, "disagree": 0, "too_close_to_tell": 2}, "on_each_pair's_order": {"agree": 188, "disagree": 0, "too_close_to_tell": 22}, "mean_difference": 0.00857, "mean_absolute_difference_as_percent_of_the_mean_size": 7.3, "mean_absolute_difference_in_changes_between_members_as_percent_of_their_mean_size": 7.4}, "HSE06 against r²SCAN": {"on_each_member's_sign": {"agree": 19, "disagree": 0, "too_close_to_tell": 2}, "on_each_pair's_order": {"agree": 188, "disagree": 0, "too_close_to_tell": 22}, "mean_difference": 0.0129, "mean_absolute_difference_as_percent_of_the_mean_size": 8.9, "mean_absolute_difference_in_changes_between_members_as_percent_of_their_mean_size": 9.1}}}, {"quantity": "the O 1s shift of the most changed O within 4 Å at charge −1 (with two electrons trapped on metals), with the hole, in eV", "methods_and_checks": ["Plane-wave PAW DFT in VASP 6.6.1, with the potentials In_d, Ga_d_GW, Zn, O and H, at 450 eV, in a periodic amorphous cell of about 72 metal atoms, made self-consistent at the one k-point (¼, ¼, ¼). Each run begins with a rough one in PBEsol, which in a charged cell gives a BRMIX warning, as it starts from neutral atoms. Every run is a single point at a structure that r²SCAN relaxed in our DFT code, in a cell that a learned potential had quenched. A defect's structure is a minimum from a search about one site. It needn't be the lowest there, nor its charge the stable one. The cell has one defect for about 100 O, and a uniform background cancels any charge. Its O are matched to the perfect film's by the least movement, which also names any vacant site, and a distance from the defect is from the nearest of that site and its H. r²SCAN and LAK are meta-GGAs, and HSE06 is a screened hybrid. A shift is a core electron's binding energy, as XPS sees it, less its element's mean in the perfect cell. An initial-state shift has no hole, and is that of the depth of r²SCAN's 1s level, for the metals too. A shift with the hole comes from the cost in total energy of taking an electron from one atom's O 1s, In 3d, Ga 2p or Zn 2p shell and out of the cell, while the valence electrons relax, without spin, and the atoms and the other core electrons are held. That cost less the 1s level's depth is set against its mean over eight O, or two atoms of that metal, drawn at random from the perfect cell, and the difference is added to the initial-state shift. A defect's cell is aligned with the perfect one on the levels of the half of the atoms that lie furthest from the defect. The atoms described are any hydroxyl's O, the nearest metal to any H on metal and, where electrons are trapped, the nearby metal or pair of metals whose spheres gain most s electrons in r²SCAN. Beside an H, those must also match the metals that hold the electrons in our DFT code. If that leaves no O or no metal, the most changed one is added, which is that within 4 Å whose 1s level the defect moves most, up or down. In, Ga and Zn count as bonded to O within 2.65, 2.35 and 2.5 Å, and to H within 2.45, 2.2 and 2.25, and H to O within 1.3. An initial-state shift can have the wrong sign beside a defect: in our first 450 or so defects, r²SCAN's hole added 0.4 to 1.0 eV at a hydroxyl, and took 0.3 to 1.0 eV from a metal with trapped electrons, 0.2 ± 0.1 from a hydride's metal and 0.1 ± 0.2 from an O beside a vacancy. Beside a charged defect that was alone, with no free carriers, the shifts would be roughly 0.2 eV higher for each positive charge and lower for each negative one, which can be 100% of them, and that isn't added. The few drawn atoms leave the zero of the shifts with a hole unsure by about 0.04 eV, or 8% of a shift of 0.5 eV. In five defects' cells, a cutoff of 600 eV or four k-points moved r²SCAN's shifts by at most 0.01 eV, or 2% of their mean size. Between gases, such shifts were within about 5% of those of PySCF with all electrons, though each metal had only two or three gases. No larger cell was tried, and no second code has repeated a film. Against hydroxyls' measured O 1s shifts in eight crystalline hydroxides and oxyhydroxides, r²SCAN's were 14% (0.16 eV) off on average, mostly too small, which passes our bar of 25%. LAK's and HSE06's were 12% off. In amorphous InGaZnO₄, ZnGa₂O₄ and ZnAl₂O₄, seven separations of O 1s from a metal's line, less the same in that metal's own oxide, were 92% (0.23 eV) off in r²SCAN, which misses that bar, though the sources themselves scatter by 0.1 to 0.3 eV. The shifts of metal–metal bonds in GaSe and InSe had the right sign and were 33% too small, but are too few for a test. No shift at a vacancy or a hydride was checked."], "members": [{"member": "cell 1, site 137, O 140 (In3Zn)", "note": "Its form is shallow in r²SCAN, and may ionise in a larger cell. Its form is of a sort that in HSE06 is almost never as stable as charge +1, except in Ga-rich films with no In.", "r²SCAN": -0.12, "LAK": -0.13, "HSE06": -0.11}, {"member": "cell 1, site 138, O 93 (InZn2)", "note": "Its form is shallow in r²SCAN, and may ionise in a larger cell. Its form leaves a lasting rearrangement of the film. Its form lies over another that a wider search found at its site. Its form is of a sort that in HSE06 is almost never as stable as charge +1, except in Ga-rich films with no In.", "r²SCAN": 0.16, "LAK": 0.16, "HSE06": 0.15}, {"member": "cell 1, site 138, from a later search, O 160 (InGa2)", "note": "Its form is shallow in r²SCAN, and may ionise in a larger cell. Its form is of a sort that in HSE06 is almost never as stable as charge +1, except in Ga-rich films with no In.", "r²SCAN": 0.23, "LAK": 0.24, "HSE06": 0.24}, {"member": "cell 1, site 149, O 115 (In2Zn2)", "note": "Its form is shallow in r²SCAN, and may ionise in a larger cell. Its form leaves a lasting rearrangement of the film. Its form lies over another that a wider search found at its site. Its form is of a sort that in HSE06 is almost never as stable as charge +1, except in Ga-rich films with no In.", "r²SCAN": -0.5, "LAK": -0.52, "HSE06": -0.53}, {"member": "cell 2, site 109, O 74 (Zn3)", "note": "Its form is shallow in r²SCAN, and may ionise in a larger cell. Its form lies over another that a wider search found at its site. Its form is of a sort that in HSE06 is almost never as stable as charge +1, except in Ga-rich films with no In.", "r²SCAN": -1.34, "LAK": -1.4, "HSE06": -1.51}, {"member": "cell 2, site 109, from a later search, O 128 (InZn3)", "note": "Its form is shallow in r²SCAN, and may ionise in a larger cell. Its form lies over another that a wider search found at its site. Its form is of a sort that in HSE06 is almost never as stable as charge +1, except in Ga-rich films with no In.", "r²SCAN": 0.37, "LAK": 0.33, "HSE06": 0.36}, {"member": "cell 2, site 133, O 94 (InZn2)", "note": "Its form is shallow in r²SCAN, and may ionise in a larger cell. Its form lies over another that a wider search found at its site. Its form is of a sort that in HSE06 is almost never as stable as charge +1, except in Ga-rich films with no In.", "r²SCAN": -0.38, "LAK": -0.41, "HSE06": -0.43}, {"member": "cell 2, site 133, from a later search, O 122 (In2GaZn)", "note": "Its form is of a sort that in HSE06 is almost never as stable as charge +1, except in Ga-rich films with no In. Its form relaxes to another structure in HSE06.", "r²SCAN": 0.75, "LAK": 0.76, "HSE06": 0.77}, {"member": "cell 2, site 145, O 101 (In2GaZn)", "note": "Its form is shallow in r²SCAN, and may ionise in a larger cell. Its form leaves a lasting rearrangement of the film. Its form lies over another that a wider search found at its site. Its form is of a sort that in HSE06 is almost never as stable as charge +1, except in Ga-rich films with no In.", "r²SCAN": 0.07, "LAK": 0.06, "HSE06": 0.09}, {"member": "cell 3, site 73, O 125 (InZn2)", "note": "Its form lies over another that a wider search found at its site. Its form is of a sort that in HSE06 is almost never as stable as charge +1, except in Ga-rich films with no In. Its form relaxes to another structure in HSE06.", "r²SCAN": -0.36, "LAK": -0.37, "HSE06": -0.39}, {"member": "cell 3, site 73, from a later search, O 101 (In2Ga)", "note": "Its form is shallow in r²SCAN, and may ionise in a larger cell. Its form is of a sort that in HSE06 is almost never as stable as charge +1, except in Ga-rich films with no In.", "r²SCAN": -0.65, "LAK": -0.64, "HSE06": -0.68}, {"member": "cell 3, site 79, O 72 (In2Ga)", "note": "Its form leaves a lasting rearrangement of the film. Its form is of a sort that in HSE06 is almost never as stable as charge +1, except in Ga-rich films with no In.", "r²SCAN": -0.05, "LAK": -0.02, "HSE06": -0.01}, {"member": "cell 3, site 97, O 103 (In3Zn)", "note": "Its form is shallow in r²SCAN, and may ionise in a larger cell. Its form lies over another that a wider search found at its site. Its form is of a sort that in HSE06 is almost never as stable as charge +1, except in Ga-rich films with no In.", "r²SCAN": -0.54, "LAK": -0.57, "HSE06": -0.56}, {"member": "cell 3, site 97, from a later search, O 94 (InZn3)", "note": "Its form is shallow in r²SCAN, and may ionise in a larger cell. Its form is of a sort that in HSE06 is almost never as stable as charge +1, except in Ga-rich films with no In.", "r²SCAN": -0.19, "LAK": -0.21, "HSE06": -0.21}, {"member": "cell 4, site 115, O 141 (Zn4)", "note": "Its form is shallow in r²SCAN, and may ionise in a larger cell. Its form lies over another that a wider search found at its site. Its form is of a sort that in HSE06 is almost never as stable as charge +1, except in Ga-rich films with no In.", "r²SCAN": 0.55, "LAK": 0.54, "HSE06": 0.53}, {"member": "cell 4, site 151, O 131 (InZn2)", "note": "Its form is shallow in r²SCAN, and may ionise in a larger cell. Its form is of a sort that in HSE06 is almost never as stable as charge +1, except in Ga-rich films with no In.", "r²SCAN": -0.49, "LAK": -0.48, "HSE06": -0.52}, {"member": "cell 4, site 81, O 86 (InGaZn2)", "note": "Its form is shallow in r²SCAN, and may ionise in a larger cell. Its form lies over another that a wider search found at its site. Its form is of a sort that in HSE06 is almost never as stable as charge +1, except in Ga-rich films with no In.", "r²SCAN": -0.44, "LAK": -0.47, "HSE06": -0.51}, {"member": "cell 4, site 81, from a later search, O 92 (In3)", "note": "Its form is shallow in r²SCAN, and may ionise in a larger cell. Its form lies over another that a wider search found at its site. Its form is of a sort that in HSE06 is almost never as stable as charge +1, except in Ga-rich films with no In. Its form relaxes to another structure in HSE06.", "r²SCAN": -0.67, "LAK": -0.68, "HSE06": -0.71}, {"member": "cell 5, site 123, O 72 (In2Zn)", "note": "Its form is shallow in r²SCAN, and may ionise in a larger cell. Its form lies over another that a wider search found at its site. Its form is of a sort that in HSE06 is almost never as stable as charge +1, except in Ga-rich films with no In.", "r²SCAN": -1.09, "LAK": -1.13, "HSE06": -1.14}, {"member": "cell 5, site 148, O 107 (In3)", "note": "Its form is shallow in r²SCAN, and may ionise in a larger cell. Its form is of a sort that in HSE06 is almost never as stable as charge +1, except in Ga-rich films with no In.", "r²SCAN": -1.13, "LAK": -1.12, "HSE06": -1.17}, {"member": "cell 5, site 76, O 94 (InGaZn)", "note": "Its form is shallow in r²SCAN, and may ionise in a larger cell. Its form is of a sort that in HSE06 is almost never as stable as charge +1, except in Ga-rich films with no In.", "r²SCAN": 0.22, "LAK": 0.25, "HSE06": 0.25}, {"member": "cell 6, site 120, O 90 (Zn5)", "note": "Its form is shallow in r²SCAN, and may ionise in a larger cell. Its form is of a sort that in HSE06 is almost never as stable as charge +1, except in Ga-rich films with no In.", "r²SCAN": -1.04, "LAK": -1.14, "HSE06": -1.14}, {"member": "cell 6, site 130, O 137 (In2Zn2)", "note": "Its form lies over another that a wider search found at its site. Its form is of a sort that in HSE06 is almost never as stable as charge +1, except in Ga-rich films with no In.", "r²SCAN": -0.1, "LAK": -0.1, "HSE06": -0.09}, {"member": "cell 6, site 130, from a later search, O 101 (Zn4)", "note": "Its form is shallow in r²SCAN, and may ionise in a larger cell. Its form lies over another that a wider search found at its site. Its form is of a sort that in HSE06 is almost never as stable as charge +1, except in Ga-rich films with no In.", "r²SCAN": -0.55, "LAK": -0.58, "HSE06": -0.62}, {"member": "cell 7, site 100, O 160 (InZn2)", "note": "Its form lies over another that a wider search found at its site. Its form is of a sort that in HSE06 is almost never as stable as charge +1, except in Ga-rich films with no In.", "r²SCAN": -0.96, "LAK": -0.99, "HSE06": -1.02}, {"member": "cell 7, site 101, O 84 (InGaZn2)", "note": "Its form is shallow in r²SCAN, and may ionise in a larger cell. Its form lies over another that a wider search found at its site. Its form is of a sort that in HSE06 is almost never as stable as charge +1, except in Ga-rich films with no In.", "r²SCAN": 0.29, "LAK": 0.28, "HSE06": 0.27}, {"member": "cell 7, site 101, from a later search, O 152 (InZn2)", "note": "Its form is shallow in r²SCAN, and may ionise in a larger cell. Its form lies over another that a wider search found at its site. Its form is of a sort that in HSE06 is almost never as stable as charge +1, except in Ga-rich films with no In.", "r²SCAN": -0.72, "LAK": -0.77, "HSE06": -0.79}, {"member": "cell 7, site 121, O 135 (GaZn3)", "note": "Its form is shallow in r²SCAN, and may ionise in a larger cell. Its form lies over another that a wider search found at its site. Its form is of a sort that in HSE06 is almost never as stable as charge +1, except in Ga-rich films with no In.", "r²SCAN": 0.18, "LAK": 0.11, "HSE06": 0.11}], "agreement": {"margin": 0.05, "all methods": {"on_each_member's_sign": {"agree": 27, "disagree": 0, "too_close_to_tell": 1}, "on_each_pair's_order": {"agree": 354, "disagree": 0, "too_close_to_tell": 24}}, "LAK against r²SCAN": {"on_each_member's_sign": {"agree": 27, "disagree": 0, "too_close_to_tell": 1}, "on_each_pair's_order": {"agree": 355, "disagree": 0, "too_close_to_tell": 23}, "mean_difference": -0.0179, "mean_absolute_difference_as_percent_of_the_mean_size": 5.1, "mean_absolute_difference_in_changes_between_members_as_percent_of_their_mean_size": 5.2}, "HSE06 against r²SCAN": {"on_each_member's_sign": {"agree": 27, "disagree": 0, "too_close_to_tell": 1}, "on_each_pair's_order": {"agree": 355, "disagree": 0, "too_close_to_tell": 23}, "mean_difference": -0.0311, "mean_absolute_difference_as_percent_of_the_mean_size": 8.1, "mean_absolute_difference_in_changes_between_members_as_percent_of_their_mean_size": 7.6}}}, {"quantity": "the Zn 2p shift of a metal with a share of the trapped electrons at charge −1 (with two electrons trapped on metals), with the hole, in eV", "methods_and_checks": ["Plane-wave PAW DFT in VASP 6.6.1, with the potentials In_d, Ga_d_GW, Zn, O and H, at 450 eV, in a periodic amorphous cell of about 72 metal atoms, made self-consistent at the one k-point (¼, ¼, ¼). Each run begins with a rough one in PBEsol, which in a charged cell gives a BRMIX warning, as it starts from neutral atoms. Every run is a single point at a structure that r²SCAN relaxed in our DFT code, in a cell that a learned potential had quenched. A defect's structure is a minimum from a search about one site. It needn't be the lowest there, nor its charge the stable one. The cell has one defect for about 100 O, and a uniform background cancels any charge. Its O are matched to the perfect film's by the least movement, which also names any vacant site, and a distance from the defect is from the nearest of that site and its H. r²SCAN and LAK are meta-GGAs, and HSE06 is a screened hybrid. A shift is a core electron's binding energy, as XPS sees it, less its element's mean in the perfect cell. An initial-state shift has no hole, and is that of the depth of r²SCAN's 1s level, for the metals too. A shift with the hole comes from the cost in total energy of taking an electron from one atom's O 1s, In 3d, Ga 2p or Zn 2p shell and out of the cell, while the valence electrons relax, without spin, and the atoms and the other core electrons are held. That cost less the 1s level's depth is set against its mean over eight O, or two atoms of that metal, drawn at random from the perfect cell, and the difference is added to the initial-state shift. A defect's cell is aligned with the perfect one on the levels of the half of the atoms that lie furthest from the defect. The atoms described are any hydroxyl's O, the nearest metal to any H on metal and, where electrons are trapped, the nearby metal or pair of metals whose spheres gain most s electrons in r²SCAN. Beside an H, those must also match the metals that hold the electrons in our DFT code. If that leaves no O or no metal, the most changed one is added, which is that within 4 Å whose 1s level the defect moves most, up or down. In, Ga and Zn count as bonded to O within 2.65, 2.35 and 2.5 Å, and to H within 2.45, 2.2 and 2.25, and H to O within 1.3. An initial-state shift can have the wrong sign beside a defect: in our first 450 or so defects, r²SCAN's hole added 0.4 to 1.0 eV at a hydroxyl, and took 0.3 to 1.0 eV from a metal with trapped electrons, 0.2 ± 0.1 from a hydride's metal and 0.1 ± 0.2 from an O beside a vacancy. Beside a charged defect that was alone, with no free carriers, the shifts would be roughly 0.2 eV higher for each positive charge and lower for each negative one, which can be 100% of them, and that isn't added. The few drawn atoms leave the zero of the shifts with a hole unsure by about 0.04 eV, or 8% of a shift of 0.5 eV. In five defects' cells, a cutoff of 600 eV or four k-points moved r²SCAN's shifts by at most 0.01 eV, or 2% of their mean size. Between gases, such shifts were within about 5% of those of PySCF with all electrons, though each metal had only two or three gases. No larger cell was tried, and no second code has repeated a film. Against hydroxyls' measured O 1s shifts in eight crystalline hydroxides and oxyhydroxides, r²SCAN's were 14% (0.16 eV) off on average, mostly too small, which passes our bar of 25%. LAK's and HSE06's were 12% off. In amorphous InGaZnO₄, ZnGa₂O₄ and ZnAl₂O₄, seven separations of O 1s from a metal's line, less the same in that metal's own oxide, were 92% (0.23 eV) off in r²SCAN, which misses that bar, though the sources themselves scatter by 0.1 to 0.3 eV. The shifts of metal–metal bonds in GaSe and InSe had the right sign and were 33% too small, but are too few for a test. No shift at a vacancy or a hydride was checked."], "members": [{"member": "cell 1, site 137, Zn 53 (3 O)", "note": "Its form is shallow in r²SCAN, and may ionise in a larger cell. Its form is of a sort that in HSE06 is almost never as stable as charge +1, except in Ga-rich films with no In.", "r²SCAN": -0.22, "LAK": -0.28, "HSE06": -0.34}, {"member": "cell 1, site 137, Zn 70 (3 O and 1 H)", "note": "Its form is shallow in r²SCAN, and may ionise in a larger cell. Its form is of a sort that in HSE06 is almost never as stable as charge +1, except in Ga-rich films with no In.", "r²SCAN": -0.33, "LAK": -0.42, "HSE06": -0.46}, {"member": "cell 2, site 109, from a later search, Zn 68 (3 O)", "note": "Its form is shallow in r²SCAN, and may ionise in a larger cell. Its form lies over another that a wider search found at its site. Its form is of a sort that in HSE06 is almost never as stable as charge +1, except in Ga-rich films with no In.", "r²SCAN": 0.29, "LAK": 0.25, "HSE06": 0.25}, {"member": "cell 2, site 133, Zn 51 (3 O)", "note": "Its form is shallow in r²SCAN, and may ionise in a larger cell. Its form lies over another that a wider search found at its site. Its form is of a sort that in HSE06 is almost never as stable as charge +1, except in Ga-rich films with no In.", "r²SCAN": 0.0, "LAK": -0.08, "HSE06": -0.07}, {"member": "cell 3, site 73, from a later search, Zn 60 (3 O)", "note": "Its form is shallow in r²SCAN, and may ionise in a larger cell. Its form is of a sort that in HSE06 is almost never as stable as charge +1, except in Ga-rich films with no In.", "r²SCAN": -0.24, "LAK": -0.31, "HSE06": -0.3}, {"member": "cell 4, site 151, Zn 46 (3 O)", "note": "Its form is shallow in r²SCAN, and may ionise in a larger cell. Its form is of a sort that in HSE06 is almost never as stable as charge +1, except in Ga-rich films with no In.", "r²SCAN": -0.5, "LAK": -0.61, "HSE06": -0.56}, {"member": "cell 4, site 81, Zn 37 (3 O)", "note": "Its form is shallow in r²SCAN, and may ionise in a larger cell. Its form lies over another that a wider search found at its site. Its form is of a sort that in HSE06 is almost never as stable as charge +1, except in Ga-rich films with no In.", "r²SCAN": -0.18, "LAK": -0.25, "HSE06": -0.28}, {"member": "cell 6, site 130, from a later search, Zn 56 (3 O)", "note": "Its form is shallow in r²SCAN, and may ionise in a larger cell. Its form lies over another that a wider search found at its site. Its form is of a sort that in HSE06 is almost never as stable as charge +1, except in Ga-rich films with no In.", "r²SCAN": -0.04, "LAK": -0.06, "HSE06": -0.12}, {"member": "cell 6, site 130, from a later search, Zn 68 (3 O)", "note": "Its form is shallow in r²SCAN, and may ionise in a larger cell. Its form lies over another that a wider search found at its site. Its form is of a sort that in HSE06 is almost never as stable as charge +1, except in Ga-rich films with no In.", "r²SCAN": -0.16, "LAK": -0.17, "HSE06": -0.24}, {"member": "cell 7, site 100, Zn 39 (3 O)", "note": "Its form lies over another that a wider search found at its site. Its form is of a sort that in HSE06 is almost never as stable as charge +1, except in Ga-rich films with no In.", "r²SCAN": 0.13, "LAK": 0.07, "HSE06": 0.08}, {"member": "cell 7, site 101, Zn 40 (3 O)", "note": "Its form is shallow in r²SCAN, and may ionise in a larger cell. Its form lies over another that a wider search found at its site. Its form is of a sort that in HSE06 is almost never as stable as charge +1, except in Ga-rich films with no In.", "r²SCAN": -0.15, "LAK": -0.23, "HSE06": -0.21}], "agreement": {"margin": 0.05, "all methods": {"on_each_member's_sign": {"agree": 9, "disagree": 0, "too_close_to_tell": 2}, "on_each_pair's_order": {"agree": 47, "disagree": 0, "too_close_to_tell": 8}}, "LAK against r²SCAN": {"on_each_member's_sign": {"agree": 9, "disagree": 0, "too_close_to_tell": 2}, "on_each_pair's_order": {"agree": 48, "disagree": 0, "too_close_to_tell": 7}, "mean_difference": -0.0627, "mean_absolute_difference_as_percent_of_the_mean_size": 30.8, "mean_absolute_difference_in_changes_between_members_as_percent_of_their_mean_size": 13.8}, "HSE06 against r²SCAN": {"on_each_member's_sign": {"agree": 9, "disagree": 0, "too_close_to_tell": 2}, "on_each_pair's_order": {"agree": 48, "disagree": 0, "too_close_to_tell": 7}, "mean_difference": -0.0773, "mean_absolute_difference_as_percent_of_the_mean_size": 37.9, "mean_absolute_difference_in_changes_between_members_as_percent_of_their_mean_size": 13.2}}}, {"quantity": "the Zn 2p shift of the nearest metal to an H on metal at charge +1, with the hole, in eV", "methods_and_checks": ["Plane-wave PAW DFT in VASP 6.6.1, with the potentials In_d, Ga_d_GW, Zn, O and H, at 450 eV, in a periodic amorphous cell of about 72 metal atoms, made self-consistent at the one k-point (¼, ¼, ¼). Each run begins with a rough one in PBEsol, which in a charged cell gives a BRMIX warning, as it starts from neutral atoms. Every run is a single point at a structure that r²SCAN relaxed in our DFT code, in a cell that a learned potential had quenched. A defect's structure is a minimum from a search about one site. It needn't be the lowest there, nor its charge the stable one. The cell has one defect for about 100 O, and a uniform background cancels any charge. Its O are matched to the perfect film's by the least movement, which also names any vacant site, and a distance from the defect is from the nearest of that site and its H. r²SCAN and LAK are meta-GGAs, and HSE06 is a screened hybrid. A shift is a core electron's binding energy, as XPS sees it, less its element's mean in the perfect cell. An initial-state shift has no hole, and is that of the depth of r²SCAN's 1s level, for the metals too. A shift with the hole comes from the cost in total energy of taking an electron from one atom's O 1s, In 3d, Ga 2p or Zn 2p shell and out of the cell, while the valence electrons relax, without spin, and the atoms and the other core electrons are held. That cost less the 1s level's depth is set against its mean over eight O, or two atoms of that metal, drawn at random from the perfect cell, and the difference is added to the initial-state shift. A defect's cell is aligned with the perfect one on the levels of the half of the atoms that lie furthest from the defect. The atoms described are any hydroxyl's O, the nearest metal to any H on metal and, where electrons are trapped, the nearby metal or pair of metals whose spheres gain most s electrons in r²SCAN. Beside an H, those must also match the metals that hold the electrons in our DFT code. If that leaves no O or no metal, the most changed one is added, which is that within 4 Å whose 1s level the defect moves most, up or down. In, Ga and Zn count as bonded to O within 2.65, 2.35 and 2.5 Å, and to H within 2.45, 2.2 and 2.25, and H to O within 1.3. An initial-state shift can have the wrong sign beside a defect: in our first 450 or so defects, r²SCAN's hole added 0.4 to 1.0 eV at a hydroxyl, and took 0.3 to 1.0 eV from a metal with trapped electrons, 0.2 ± 0.1 from a hydride's metal and 0.1 ± 0.2 from an O beside a vacancy. Beside a charged defect that was alone, with no free carriers, the shifts would be roughly 0.2 eV higher for each positive charge and lower for each negative one, which can be 100% of them, and that isn't added. The few drawn atoms leave the zero of the shifts with a hole unsure by about 0.04 eV, or 8% of a shift of 0.5 eV. In five defects' cells, a cutoff of 600 eV or four k-points moved r²SCAN's shifts by at most 0.01 eV, or 2% of their mean size. Between gases, such shifts were within about 5% of those of PySCF with all electrons, though each metal had only two or three gases. No larger cell was tried, and no second code has repeated a film. Against hydroxyls' measured O 1s shifts in eight crystalline hydroxides and oxyhydroxides, r²SCAN's were 14% (0.16 eV) off on average, mostly too small, which passes our bar of 25%. LAK's and HSE06's were 12% off. In amorphous InGaZnO₄, ZnGa₂O₄ and ZnAl₂O₄, seven separations of O 1s from a metal's line, less the same in that metal's own oxide, were 92% (0.23 eV) off in r²SCAN, which misses that bar, though the sources themselves scatter by 0.1 to 0.3 eV. The shifts of metal–metal bonds in GaSe and InSe had the right sign and were 33% too small, but are too few for a test. No shift at a vacancy or a hydride was checked."], "members": [{"member": "cell 1, site 137, Zn 70 (4 O and 1 H)", "r²SCAN": 0.07, "LAK": 0.06, "HSE06": 0.05}, {"member": "cell 2, site 109, Zn 42 (3 O and 1 H)", "note": "Its form leaves a lasting rearrangement of the film.", "r²SCAN": 0.2, "LAK": 0.16, "HSE06": 0.17}, {"member": "cell 2, site 133, Zn 40 (3 O and 1 H)", "r²SCAN": 0.39, "LAK": 0.34, "HSE06": 0.37}, {"member": "cell 4, site 81, Zn 62 (3 O and 1 H)", "r²SCAN": 0.31, "LAK": 0.3, "HSE06": 0.3}, {"member": "cell 5, site 76, Zn 65 (3 O and 1 H)", "r²SCAN": 0.26, "LAK": 0.28, "HSE06": 0.28}, {"member": "cell 6, site 120, Zn 37 (3 O and 1 H)", "r²SCAN": 0.27, "LAK": 0.23, "HSE06": 0.27}, {"member": "cell 6, site 130, Zn 68 (3 O and 1 H)", "note": "Its form leaves a lasting rearrangement of the film.", "r²SCAN": 0.19, "LAK": 0.18, "HSE06": 0.18}, {"member": "cell 7, site 100, Zn 48 (3 O and 1 H)", "r²SCAN": 0.45, "LAK": 0.45, "HSE06": 0.42}], "agreement": {"margin": 0.05, "all methods": {"on_each_member's_sign": {"agree": 7, "disagree": 0, "too_close_to_tell": 1}, "on_each_pair's_order": {"agree": 21, "disagree": 0, "too_close_to_tell": 7}}, "LAK against r²SCAN": {"on_each_member's_sign": {"agree": 8, "disagree": 0}, "on_each_pair's_order": {"agree": 22, "disagree": 0, "too_close_to_tell": 6}, "mean_difference": -0.0175, "mean_absolute_difference_as_percent_of_the_mean_size": 8.4, "mean_absolute_difference_in_changes_between_members_as_percent_of_their_mean_size": 19.5}, "HSE06 against r²SCAN": {"on_each_member's_sign": {"agree": 7, "disagree": 0, "too_close_to_tell": 1}, "on_each_pair's_order": {"agree": 23, "disagree": 0, "too_close_to_tell": 5}, "mean_difference": -0.0125, "mean_absolute_difference_as_percent_of_the_mean_size": 6.5, "mean_absolute_difference_in_changes_between_members_as_percent_of_their_mean_size": 13.5}}}, {"quantity": "the Ga 2p shift of the nearest metal to an H on metal at charge −1 (with two electrons trapped on metals), with the hole, in eV", "methods_and_checks": ["Plane-wave PAW DFT in VASP 6.6.1, with the potentials In_d, Ga_d_GW, Zn, O and H, at 450 eV, in a periodic amorphous cell of about 72 metal atoms, made self-consistent at the one k-point (¼, ¼, ¼). Each run begins with a rough one in PBEsol, which in a charged cell gives a BRMIX warning, as it starts from neutral atoms. Every run is a single point at a structure that r²SCAN relaxed in our DFT code, in a cell that a learned potential had quenched. A defect's structure is a minimum from a search about one site. It needn't be the lowest there, nor its charge the stable one. The cell has one defect for about 100 O, and a uniform background cancels any charge. Its O are matched to the perfect film's by the least movement, which also names any vacant site, and a distance from the defect is from the nearest of that site and its H. r²SCAN and LAK are meta-GGAs, and HSE06 is a screened hybrid. A shift is a core electron's binding energy, as XPS sees it, less its element's mean in the perfect cell. An initial-state shift has no hole, and is that of the depth of r²SCAN's 1s level, for the metals too. A shift with the hole comes from the cost in total energy of taking an electron from one atom's O 1s, In 3d, Ga 2p or Zn 2p shell and out of the cell, while the valence electrons relax, without spin, and the atoms and the other core electrons are held. That cost less the 1s level's depth is set against its mean over eight O, or two atoms of that metal, drawn at random from the perfect cell, and the difference is added to the initial-state shift. A defect's cell is aligned with the perfect one on the levels of the half of the atoms that lie furthest from the defect. The atoms described are any hydroxyl's O, the nearest metal to any H on metal and, where electrons are trapped, the nearby metal or pair of metals whose spheres gain most s electrons in r²SCAN. Beside an H, those must also match the metals that hold the electrons in our DFT code. If that leaves no O or no metal, the most changed one is added, which is that within 4 Å whose 1s level the defect moves most, up or down. In, Ga and Zn count as bonded to O within 2.65, 2.35 and 2.5 Å, and to H within 2.45, 2.2 and 2.25, and H to O within 1.3. An initial-state shift can have the wrong sign beside a defect: in our first 450 or so defects, r²SCAN's hole added 0.4 to 1.0 eV at a hydroxyl, and took 0.3 to 1.0 eV from a metal with trapped electrons, 0.2 ± 0.1 from a hydride's metal and 0.1 ± 0.2 from an O beside a vacancy. Beside a charged defect that was alone, with no free carriers, the shifts would be roughly 0.2 eV higher for each positive charge and lower for each negative one, which can be 100% of them, and that isn't added. The few drawn atoms leave the zero of the shifts with a hole unsure by about 0.04 eV, or 8% of a shift of 0.5 eV. In five defects' cells, a cutoff of 600 eV or four k-points moved r²SCAN's shifts by at most 0.01 eV, or 2% of their mean size. Between gases, such shifts were within about 5% of those of PySCF with all electrons, though each metal had only two or three gases. No larger cell was tried, and no second code has repeated a film. Against hydroxyls' measured O 1s shifts in eight crystalline hydroxides and oxyhydroxides, r²SCAN's were 14% (0.16 eV) off on average, mostly too small, which passes our bar of 25%. LAK's and HSE06's were 12% off. In amorphous InGaZnO₄, ZnGa₂O₄ and ZnAl₂O₄, seven separations of O 1s from a metal's line, less the same in that metal's own oxide, were 92% (0.23 eV) off in r²SCAN, which misses that bar, though the sources themselves scatter by 0.1 to 0.3 eV. The shifts of metal–metal bonds in GaSe and InSe had the right sign and were 33% too small, but are too few for a test. No shift at a vacancy or a hydride was checked."], "members": [{"member": "cell 1, site 138, Ga 30 (3 O and 1 H)", "note": "Its form is shallow in r²SCAN, and may ionise in a larger cell. Its form leaves a lasting rearrangement of the film. Its form lies over another that a wider search found at its site. Its form is of a sort that in HSE06 is almost never as stable as charge +1, except in Ga-rich films with no In.", "r²SCAN": 0.52, "LAK": 0.54, "HSE06": 0.56}, {"member": "cell 2, site 109, Ga 31 (3 O and 1 H)", "note": "Its form is shallow in r²SCAN, and may ionise in a larger cell. Its form lies over another that a wider search found at its site. Its form is of a sort that in HSE06 is almost never as stable as charge +1, except in Ga-rich films with no In.", "r²SCAN": -0.14, "LAK": -0.18, "HSE06": -0.13}, {"member": "cell 3, site 73, Ga 33 (3 O and 1 H)", "note": "Its form lies over another that a wider search found at its site. Its form is of a sort that in HSE06 is almost never as stable as charge +1, except in Ga-rich films with no In. Its form relaxes to another structure in HSE06.", "r²SCAN": 0.0, "LAK": -0.03, "HSE06": -0.01}, {"member": "cell 4, site 151, Ga 30 (3 O and 1 H)", "note": "Its form is shallow in r²SCAN, and may ionise in a larger cell. Its form is of a sort that in HSE06 is almost never as stable as charge +1, except in Ga-rich films with no In.", "r²SCAN": 0.07, "LAK": 0.04, "HSE06": 0.05}], "agreement": {"margin": 0.05, "all methods": {"on_each_member's_sign": {"agree": 2, "disagree": 0, "too_close_to_tell": 2}, "on_each_pair's_order": {"agree": 6, "disagree": 0}}, "LAK against r²SCAN": {"on_each_member's_sign": {"agree": 2, "disagree": 0, "too_close_to_tell": 2}, "on_each_pair's_order": {"agree": 6, "disagree": 0}, "mean_difference": -0.02, "mean_absolute_difference_as_percent_of_the_mean_size": 16.4, "mean_absolute_difference_in_changes_between_members_as_percent_of_their_mean_size": 8.8}, "HSE06 against r²SCAN": {"on_each_member's_sign": {"agree": 2, "disagree": 0, "too_close_to_tell": 2}, "on_each_pair's_order": {"agree": 6, "disagree": 0}, "mean_difference": 0.005, "mean_absolute_difference_as_percent_of_the_mean_size": 11.0, "mean_absolute_difference_in_changes_between_members_as_percent_of_their_mean_size": 9.8}}}, {"quantity": "the Ga 2p shift of the nearest metal to an H on metal at charge +1, with the hole, in eV", "methods_and_checks": ["Plane-wave PAW DFT in VASP 6.6.1, with the potentials In_d, Ga_d_GW, Zn, O and H, at 450 eV, in a periodic amorphous cell of about 72 metal atoms, made self-consistent at the one k-point (¼, ¼, ¼). Each run begins with a rough one in PBEsol, which in a charged cell gives a BRMIX warning, as it starts from neutral atoms. Every run is a single point at a structure that r²SCAN relaxed in our DFT code, in a cell that a learned potential had quenched. A defect's structure is a minimum from a search about one site. It needn't be the lowest there, nor its charge the stable one. The cell has one defect for about 100 O, and a uniform background cancels any charge. Its O are matched to the perfect film's by the least movement, which also names any vacant site, and a distance from the defect is from the nearest of that site and its H. r²SCAN and LAK are meta-GGAs, and HSE06 is a screened hybrid. A shift is a core electron's binding energy, as XPS sees it, less its element's mean in the perfect cell. An initial-state shift has no hole, and is that of the depth of r²SCAN's 1s level, for the metals too. A shift with the hole comes from the cost in total energy of taking an electron from one atom's O 1s, In 3d, Ga 2p or Zn 2p shell and out of the cell, while the valence electrons relax, without spin, and the atoms and the other core electrons are held. That cost less the 1s level's depth is set against its mean over eight O, or two atoms of that metal, drawn at random from the perfect cell, and the difference is added to the initial-state shift. A defect's cell is aligned with the perfect one on the levels of the half of the atoms that lie furthest from the defect. The atoms described are any hydroxyl's O, the nearest metal to any H on metal and, where electrons are trapped, the nearby metal or pair of metals whose spheres gain most s electrons in r²SCAN. Beside an H, those must also match the metals that hold the electrons in our DFT code. If that leaves no O or no metal, the most changed one is added, which is that within 4 Å whose 1s level the defect moves most, up or down. In, Ga and Zn count as bonded to O within 2.65, 2.35 and 2.5 Å, and to H within 2.45, 2.2 and 2.25, and H to O within 1.3. An initial-state shift can have the wrong sign beside a defect: in our first 450 or so defects, r²SCAN's hole added 0.4 to 1.0 eV at a hydroxyl, and took 0.3 to 1.0 eV from a metal with trapped electrons, 0.2 ± 0.1 from a hydride's metal and 0.1 ± 0.2 from an O beside a vacancy. Beside a charged defect that was alone, with no free carriers, the shifts would be roughly 0.2 eV higher for each positive charge and lower for each negative one, which can be 100% of them, and that isn't added. The few drawn atoms leave the zero of the shifts with a hole unsure by about 0.04 eV, or 8% of a shift of 0.5 eV. In five defects' cells, a cutoff of 600 eV or four k-points moved r²SCAN's shifts by at most 0.01 eV, or 2% of their mean size. Between gases, such shifts were within about 5% of those of PySCF with all electrons, though each metal had only two or three gases. No larger cell was tried, and no second code has repeated a film. Against hydroxyls' measured O 1s shifts in eight crystalline hydroxides and oxyhydroxides, r²SCAN's were 14% (0.16 eV) off on average, mostly too small, which passes our bar of 25%. LAK's and HSE06's were 12% off. In amorphous InGaZnO₄, ZnGa₂O₄ and ZnAl₂O₄, seven separations of O 1s from a metal's line, less the same in that metal's own oxide, were 92% (0.23 eV) off in r²SCAN, which misses that bar, though the sources themselves scatter by 0.1 to 0.3 eV. The shifts of metal–metal bonds in GaSe and InSe had the right sign and were 33% too small, but are too few for a test. No shift at a vacancy or a hydride was checked."], "members": [{"member": "cell 1, site 138, Ga 30 (3 O and 1 H)", "r²SCAN": 0.5, "LAK": 0.51, "HSE06": 0.54}, {"member": "cell 3, site 73, Ga 33 (3 O and 1 H)", "r²SCAN": 0.15, "LAK": 0.13, "HSE06": 0.16}, {"member": "cell 4, site 115, Ga 32 (4 O and 1 H)", "r²SCAN": 0.19, "LAK": 0.2, "HSE06": 0.23}, {"member": "cell 4, site 151, Ga 30 (3 O and 1 H)", "r²SCAN": 0.46, "LAK": 0.44, "HSE06": 0.51}, {"member": "cell 5, site 123, Ga 32 (3 O and 1 H)", "r²SCAN": -0.08, "LAK": -0.1, "HSE06": -0.1}, {"member": "cell 7, site 121, Ga 32 (3 O and 1 H)", "r²SCAN": 0.13, "LAK": 0.14, "HSE06": 0.11}], "agreement": {"margin": 0.05, "all methods": {"on_each_member's_sign": {"agree": 6, "disagree": 0}, "on_each_pair's_order": {"agree": 12, "disagree": 0, "too_close_to_tell": 3}}, "LAK against r²SCAN": {"on_each_member's_sign": {"agree": 6, "disagree": 0}, "on_each_pair's_order": {"agree": 12, "disagree": 0, "too_close_to_tell": 3}, "mean_difference": -0.005, "mean_absolute_difference_as_percent_of_the_mean_size": 6.0, "mean_absolute_difference_in_changes_between_members_as_percent_of_their_mean_size": 6.9}, "HSE06 against r²SCAN": {"on_each_member's_sign": {"agree": 6, "disagree": 0}, "on_each_pair's_order": {"agree": 12, "disagree": 0, "too_close_to_tell": 3}, "mean_difference": 0.0167, "mean_absolute_difference_as_percent_of_the_mean_size": 11.9, "mean_absolute_difference_in_changes_between_members_as_percent_of_their_mean_size": 14.2}}}, {"quantity": "the In 3d shift of a metal with a share of the trapped electrons at charge −1 (with two electrons trapped on metals), with the hole, in eV", "methods_and_checks": ["Plane-wave PAW DFT in VASP 6.6.1, with the potentials In_d, Ga_d_GW, Zn, O and H, at 450 eV, in a periodic amorphous cell of about 72 metal atoms, made self-consistent at the one k-point (¼, ¼, ¼). Each run begins with a rough one in PBEsol, which in a charged cell gives a BRMIX warning, as it starts from neutral atoms. Every run is a single point at a structure that r²SCAN relaxed in our DFT code, in a cell that a learned potential had quenched. A defect's structure is a minimum from a search about one site. It needn't be the lowest there, nor its charge the stable one. The cell has one defect for about 100 O, and a uniform background cancels any charge. Its O are matched to the perfect film's by the least movement, which also names any vacant site, and a distance from the defect is from the nearest of that site and its H. r²SCAN and LAK are meta-GGAs, and HSE06 is a screened hybrid. A shift is a core electron's binding energy, as XPS sees it, less its element's mean in the perfect cell. An initial-state shift has no hole, and is that of the depth of r²SCAN's 1s level, for the metals too. A shift with the hole comes from the cost in total energy of taking an electron from one atom's O 1s, In 3d, Ga 2p or Zn 2p shell and out of the cell, while the valence electrons relax, without spin, and the atoms and the other core electrons are held. That cost less the 1s level's depth is set against its mean over eight O, or two atoms of that metal, drawn at random from the perfect cell, and the difference is added to the initial-state shift. A defect's cell is aligned with the perfect one on the levels of the half of the atoms that lie furthest from the defect. The atoms described are any hydroxyl's O, the nearest metal to any H on metal and, where electrons are trapped, the nearby metal or pair of metals whose spheres gain most s electrons in r²SCAN. Beside an H, those must also match the metals that hold the electrons in our DFT code. If that leaves no O or no metal, the most changed one is added, which is that within 4 Å whose 1s level the defect moves most, up or down. In, Ga and Zn count as bonded to O within 2.65, 2.35 and 2.5 Å, and to H within 2.45, 2.2 and 2.25, and H to O within 1.3. An initial-state shift can have the wrong sign beside a defect: in our first 450 or so defects, r²SCAN's hole added 0.4 to 1.0 eV at a hydroxyl, and took 0.3 to 1.0 eV from a metal with trapped electrons, 0.2 ± 0.1 from a hydride's metal and 0.1 ± 0.2 from an O beside a vacancy. Beside a charged defect that was alone, with no free carriers, the shifts would be roughly 0.2 eV higher for each positive charge and lower for each negative one, which can be 100% of them, and that isn't added. The few drawn atoms leave the zero of the shifts with a hole unsure by about 0.04 eV, or 8% of a shift of 0.5 eV. In five defects' cells, a cutoff of 600 eV or four k-points moved r²SCAN's shifts by at most 0.01 eV, or 2% of their mean size. Between gases, such shifts were within about 5% of those of PySCF with all electrons, though each metal had only two or three gases. No larger cell was tried, and no second code has repeated a film. Against hydroxyls' measured O 1s shifts in eight crystalline hydroxides and oxyhydroxides, r²SCAN's were 14% (0.16 eV) off on average, mostly too small, which passes our bar of 25%. LAK's and HSE06's were 12% off. In amorphous InGaZnO₄, ZnGa₂O₄ and ZnAl₂O₄, seven separations of O 1s from a metal's line, less the same in that metal's own oxide, were 92% (0.23 eV) off in r²SCAN, which misses that bar, though the sources themselves scatter by 0.1 to 0.3 eV. The shifts of metal–metal bonds in GaSe and InSe had the right sign and were 33% too small, but are too few for a test. No shift at a vacancy or a hydride was checked."], "members": [{"member": "cell 1, site 138, In 1 (3 O)", "note": "Its form is shallow in r²SCAN, and may ionise in a larger cell. Its form leaves a lasting rearrangement of the film. Its form lies over another that a wider search found at its site. Its form is of a sort that in HSE06 is almost never as stable as charge +1, except in Ga-rich films with no In.", "r²SCAN": -0.33, "LAK": -0.34, "HSE06": -0.38}, {"member": "cell 1, site 149, In 25 (4 O)", "note": "Its form is shallow in r²SCAN, and may ionise in a larger cell. Its form leaves a lasting rearrangement of the film. Its form lies over another that a wider search found at its site. Its form is of a sort that in HSE06 is almost never as stable as charge +1, except in Ga-rich films with no In.", "r²SCAN": -0.05, "LAK": -0.02, "HSE06": -0.1}, {"member": "cell 1, site 149, In 5 (5 O)", "note": "Its form is shallow in r²SCAN, and may ionise in a larger cell. Its form leaves a lasting rearrangement of the film. Its form lies over another that a wider search found at its site. Its form is of a sort that in HSE06 is almost never as stable as charge +1, except in Ga-rich films with no In.", "r²SCAN": -0.52, "LAK": -0.57, "HSE06": -0.6}, {"member": "cell 2, site 109, In 17 (4 O)", "note": "Its form is shallow in r²SCAN, and may ionise in a larger cell. Its form lies over another that a wider search found at its site. Its form is of a sort that in HSE06 is almost never as stable as charge +1, except in Ga-rich films with no In.", "r²SCAN": -0.59, "LAK": -0.63, "HSE06": -0.75}, {"member": "cell 2, site 109, from a later search, In 29 (5 O)", "note": "Its form is shallow in r²SCAN, and may ionise in a larger cell. Its form lies over another that a wider search found at its site. Its form is of a sort that in HSE06 is almost never as stable as charge +1, except in Ga-rich films with no In.", "r²SCAN": -0.14, "LAK": -0.15, "HSE06": -0.19}, {"member": "cell 2, site 133, In 7 (3 O)", "note": "Its form is shallow in r²SCAN, and may ionise in a larger cell. Its form lies over another that a wider search found at its site. Its form is of a sort that in HSE06 is almost never as stable as charge +1, except in Ga-rich films with no In.", "r²SCAN": -0.39, "LAK": -0.4, "HSE06": -0.46}, {"member": "cell 2, site 133, from a later search, In 11 (4 O)", "note": "Its form is of a sort that in HSE06 is almost never as stable as charge +1, except in Ga-rich films with no In. Its form relaxes to another structure in HSE06.", "r²SCAN": 0.07, "LAK": 0.05, "HSE06": 0.07}, {"member": "cell 2, site 145, In 20 (4 O)", "note": "Its form is shallow in r²SCAN, and may ionise in a larger cell. Its form leaves a lasting rearrangement of the film. Its form lies over another that a wider search found at its site. Its form is of a sort that in HSE06 is almost never as stable as charge +1, except in Ga-rich films with no In.", "r²SCAN": -0.12, "LAK": -0.17, "HSE06": -0.15}, {"member": "cell 2, site 145, In 23 (3 O and 1 H)", "note": "Its form is shallow in r²SCAN, and may ionise in a larger cell. Its form leaves a lasting rearrangement of the film. Its form lies over another that a wider search found at its site. Its form is of a sort that in HSE06 is almost never as stable as charge +1, except in Ga-rich films with no In.", "r²SCAN": -0.13, "LAK": -0.11, "HSE06": -0.15}, {"member": "cell 3, site 73, In 11 (3 O)", "note": "Its form lies over another that a wider search found at its site. Its form is of a sort that in HSE06 is almost never as stable as charge +1, except in Ga-rich films with no In. Its form relaxes to another structure in HSE06.", "r²SCAN": -0.31, "LAK": -0.27, "HSE06": -0.33}, {"member": "cell 3, site 73, In 3 (4 O)", "note": "Its form lies over another that a wider search found at its site. Its form is of a sort that in HSE06 is almost never as stable as charge +1, except in Ga-rich films with no In. Its form relaxes to another structure in HSE06.", "r²SCAN": -0.39, "LAK": -0.4, "HSE06": -0.41}, {"member": "cell 3, site 79, In 14 (3 O and 1 H)", "note": "Its form leaves a lasting rearrangement of the film. Its form is of a sort that in HSE06 is almost never as stable as charge +1, except in Ga-rich films with no In.", "r²SCAN": -0.16, "LAK": -0.2, "HSE06": -0.16}, {"member": "cell 3, site 79, In 8 (3 O)", "note": "Its form leaves a lasting rearrangement of the film. Its form is of a sort that in HSE06 is almost never as stable as charge +1, except in Ga-rich films with no In.", "r²SCAN": -0.06, "LAK": -0.07, "HSE06": -0.05}, {"member": "cell 3, site 97, In 25 (4 O)", "note": "Its form is shallow in r²SCAN, and may ionise in a larger cell. Its form lies over another that a wider search found at its site. Its form is of a sort that in HSE06 is almost never as stable as charge +1, except in Ga-rich films with no In.", "r²SCAN": -0.66, "LAK": -0.63, "HSE06": -0.78}, {"member": "cell 3, site 97, from a later search, In 11 (4 O)", "note": "Its form is shallow in r²SCAN, and may ionise in a larger cell. Its form is of a sort that in HSE06 is almost never as stable as charge +1, except in Ga-rich films with no In.", "r²SCAN": -0.54, "LAK": -0.51, "HSE06": -0.62}, {"member": "cell 3, site 97, from a later search, In 15 (3 O and 1 H)", "note": "Its form is shallow in r²SCAN, and may ionise in a larger cell. Its form is of a sort that in HSE06 is almost never as stable as charge +1, except in Ga-rich films with no In.", "r²SCAN": -0.56, "LAK": -0.64, "HSE06": -0.62}, {"member": "cell 4, site 151, In 29 (3 O and 1 H)", "note": "Its form is shallow in r²SCAN, and may ionise in a larger cell. Its form is of a sort that in HSE06 is almost never as stable as charge +1, except in Ga-rich films with no In.", "r²SCAN": -0.46, "LAK": -0.49, "HSE06": -0.49}, {"member": "cell 4, site 81, In 1 (3 O and 1 H)", "note": "Its form is shallow in r²SCAN, and may ionise in a larger cell. Its form lies over another that a wider search found at its site. Its form is of a sort that in HSE06 is almost never as stable as charge +1, except in Ga-rich films with no In.", "r²SCAN": -0.71, "LAK": -0.77, "HSE06": -0.81}, {"member": "cell 4, site 81, from a later search, In 1 (3 O)", "note": "Its form is shallow in r²SCAN, and may ionise in a larger cell. Its form lies over another that a wider search found at its site. Its form is of a sort that in HSE06 is almost never as stable as charge +1, except in Ga-rich films with no In. Its form relaxes to another structure in HSE06.", "r²SCAN": -0.46, "LAK": -0.47, "HSE06": -0.51}, {"member": "cell 5, site 148, In 19 (3 O)", "note": "Its form is shallow in r²SCAN, and may ionise in a larger cell. Its form is of a sort that in HSE06 is almost never as stable as charge +1, except in Ga-rich films with no In.", "r²SCAN": -0.76, "LAK": -0.75, "HSE06": -0.79}, {"member": "cell 5, site 76, In 20 (4 O)", "note": "Its form is shallow in r²SCAN, and may ionise in a larger cell. Its form is of a sort that in HSE06 is almost never as stable as charge +1, except in Ga-rich films with no In.", "r²SCAN": -0.96, "LAK": -1.02, "HSE06": -1.07}, {"member": "cell 6, site 120, In 10 (4 O)", "note": "Its form is shallow in r²SCAN, and may ionise in a larger cell. Its form is of a sort that in HSE06 is almost never as stable as charge +1, except in Ga-rich films with no In.", "r²SCAN": -0.59, "LAK": -0.6, "HSE06": -0.65}, {"member": "cell 6, site 130, In 15 (4 O)", "note": "Its form lies over another that a wider search found at its site. Its form is of a sort that in HSE06 is almost never as stable as charge +1, except in Ga-rich films with no In.", "r²SCAN": -0.08, "LAK": -0.11, "HSE06": -0.08}, {"member": "cell 6, site 130, In 27 (3 O)", "note": "Its form lies over another that a wider search found at its site. Its form is of a sort that in HSE06 is almost never as stable as charge +1, except in Ga-rich films with no In.", "r²SCAN": 0.2, "LAK": 0.19, "HSE06": 0.23}, {"member": "cell 7, site 100, In 14 (3 O)", "note": "Its form lies over another that a wider search found at its site. Its form is of a sort that in HSE06 is almost never as stable as charge +1, except in Ga-rich films with no In.", "r²SCAN": 0.0, "LAK": -0.01, "HSE06": -0.02}, {"member": "cell 7, site 101, In 19 (4 O)", "note": "Its form is shallow in r²SCAN, and may ionise in a larger cell. Its form lies over another that a wider search found at its site. Its form is of a sort that in HSE06 is almost never as stable as charge +1, except in Ga-rich films with no In.", "r²SCAN": -0.33, "LAK": -0.36, "HSE06": -0.4}, {"member": "cell 7, site 101, from a later search, In 19 (4 O and 1 H)", "note": "Its form is shallow in r²SCAN, and may ionise in a larger cell. Its form lies over another that a wider search found at its site. Its form is of a sort that in HSE06 is almost never as stable as charge +1, except in Ga-rich films with no In.", "r²SCAN": -0.31, "LAK": -0.35, "HSE06": -0.36}, {"member": "cell 7, site 101, from a later search, In 27 (3 O)", "note": "Its form is shallow in r²SCAN, and may ionise in a larger cell. Its form lies over another that a wider search found at its site. Its form is of a sort that in HSE06 is almost never as stable as charge +1, except in Ga-rich films with no In.", "r²SCAN": -0.62, "LAK": -0.66, "HSE06": -0.67}, {"member": "cell 7, site 121, In 9 (3 O)", "note": "Its form is shallow in r²SCAN, and may ionise in a larger cell. Its form lies over another that a wider search found at its site. Its form is of a sort that in HSE06 is almost never as stable as charge +1, except in Ga-rich films with no In.", "r²SCAN": -0.39, "LAK": -0.41, "HSE06": -0.44}], "agreement": {"margin": 0.05, "all methods": {"on_each_member's_sign": {"agree": 25, "disagree": 0, "too_close_to_tell": 4}, "on_each_pair's_order": {"agree": 347, "disagree": 0, "too_close_to_tell": 59}}, "LAK against r²SCAN": {"on_each_member's_sign": {"agree": 26, "disagree": 0, "too_close_to_tell": 3}, "on_each_pair's_order": {"agree": 357, "disagree": 0, "too_close_to_tell": 49}, "mean_difference": -0.0179, "mean_absolute_difference_as_percent_of_the_mean_size": 7.7, "mean_absolute_difference_in_changes_between_members_as_percent_of_their_mean_size": 10.6}, "HSE06 against r²SCAN": {"on_each_member's_sign": {"agree": 26, "disagree": 0, "too_close_to_tell": 3}, "on_each_pair's_order": {"agree": 355, "disagree": 0, "too_close_to_tell": 51}, "mean_difference": -0.0479, "mean_absolute_difference_as_percent_of_the_mean_size": 13.5, "mean_absolute_difference_in_changes_between_members_as_percent_of_their_mean_size": 14.5}}}, {"quantity": "the Ga 2p shift of a metal with a share of the trapped electrons at charge −1 (with two electrons trapped on metals), with the hole, in eV", "methods_and_checks": ["Plane-wave PAW DFT in VASP 6.6.1, with the potentials In_d, Ga_d_GW, Zn, O and H, at 450 eV, in a periodic amorphous cell of about 72 metal atoms, made self-consistent at the one k-point (¼, ¼, ¼). Each run begins with a rough one in PBEsol, which in a charged cell gives a BRMIX warning, as it starts from neutral atoms. Every run is a single point at a structure that r²SCAN relaxed in our DFT code, in a cell that a learned potential had quenched. A defect's structure is a minimum from a search about one site. It needn't be the lowest there, nor its charge the stable one. The cell has one defect for about 100 O, and a uniform background cancels any charge. Its O are matched to the perfect film's by the least movement, which also names any vacant site, and a distance from the defect is from the nearest of that site and its H. r²SCAN and LAK are meta-GGAs, and HSE06 is a screened hybrid. A shift is a core electron's binding energy, as XPS sees it, less its element's mean in the perfect cell. An initial-state shift has no hole, and is that of the depth of r²SCAN's 1s level, for the metals too. A shift with the hole comes from the cost in total energy of taking an electron from one atom's O 1s, In 3d, Ga 2p or Zn 2p shell and out of the cell, while the valence electrons relax, without spin, and the atoms and the other core electrons are held. That cost less the 1s level's depth is set against its mean over eight O, or two atoms of that metal, drawn at random from the perfect cell, and the difference is added to the initial-state shift. A defect's cell is aligned with the perfect one on the levels of the half of the atoms that lie furthest from the defect. The atoms described are any hydroxyl's O, the nearest metal to any H on metal and, where electrons are trapped, the nearby metal or pair of metals whose spheres gain most s electrons in r²SCAN. Beside an H, those must also match the metals that hold the electrons in our DFT code. If that leaves no O or no metal, the most changed one is added, which is that within 4 Å whose 1s level the defect moves most, up or down. In, Ga and Zn count as bonded to O within 2.65, 2.35 and 2.5 Å, and to H within 2.45, 2.2 and 2.25, and H to O within 1.3. An initial-state shift can have the wrong sign beside a defect: in our first 450 or so defects, r²SCAN's hole added 0.4 to 1.0 eV at a hydroxyl, and took 0.3 to 1.0 eV from a metal with trapped electrons, 0.2 ± 0.1 from a hydride's metal and 0.1 ± 0.2 from an O beside a vacancy. Beside a charged defect that was alone, with no free carriers, the shifts would be roughly 0.2 eV higher for each positive charge and lower for each negative one, which can be 100% of them, and that isn't added. The few drawn atoms leave the zero of the shifts with a hole unsure by about 0.04 eV, or 8% of a shift of 0.5 eV. In five defects' cells, a cutoff of 600 eV or four k-points moved r²SCAN's shifts by at most 0.01 eV, or 2% of their mean size. Between gases, such shifts were within about 5% of those of PySCF with all electrons, though each metal had only two or three gases. No larger cell was tried, and no second code has repeated a film. Against hydroxyls' measured O 1s shifts in eight crystalline hydroxides and oxyhydroxides, r²SCAN's were 14% (0.16 eV) off on average, mostly too small, which passes our bar of 25%. LAK's and HSE06's were 12% off. In amorphous InGaZnO₄, ZnGa₂O₄ and ZnAl₂O₄, seven separations of O 1s from a metal's line, less the same in that metal's own oxide, were 92% (0.23 eV) off in r²SCAN, which misses that bar, though the sources themselves scatter by 0.1 to 0.3 eV. The shifts of metal–metal bonds in GaSe and InSe had the right sign and were 33% too small, but are too few for a test. No shift at a vacancy or a hydride was checked."], "members": [{"member": "cell 1, site 138, from a later search, Ga 30 (3 O)", "note": "Its form is shallow in r²SCAN, and may ionise in a larger cell. Its form is of a sort that in HSE06 is almost never as stable as charge +1, except in Ga-rich films with no In.", "r²SCAN": -0.53, "LAK": -0.54, "HSE06": -0.58}, {"member": "cell 3, site 73, from a later search, Ga 33 (3 O)", "note": "Its form is shallow in r²SCAN, and may ionise in a larger cell. Its form is of a sort that in HSE06 is almost never as stable as charge +1, except in Ga-rich films with no In.", "r²SCAN": -0.86, "LAK": -0.91, "HSE06": -0.95}, {"member": "cell 4, site 115, Ga 32 (2 O)", "note": "Its form is shallow in r²SCAN, and may ionise in a larger cell. Its form lies over another that a wider search found at its site. Its form is of a sort that in HSE06 is almost never as stable as charge +1, except in Ga-rich films with no In.", "r²SCAN": -0.2, "LAK": -0.23, "HSE06": -0.19}, {"member": "cell 5, site 123, Ga 32 (3 O)", "note": "Its form is shallow in r²SCAN, and may ionise in a larger cell. Its form lies over another that a wider search found at its site. Its form is of a sort that in HSE06 is almost never as stable as charge +1, except in Ga-rich films with no In.", "r²SCAN": -0.76, "LAK": -0.84, "HSE06": -0.88}, {"member": "cell 7, site 121, Ga 32 (3 O and 1 H)", "note": "Its form is shallow in r²SCAN, and may ionise in a larger cell. Its form lies over another that a wider search found at its site. Its form is of a sort that in HSE06 is almost never as stable as charge +1, except in Ga-rich films with no In.", "r²SCAN": -0.48, "LAK": -0.54, "HSE06": -0.51}], "agreement": {"margin": 0.05, "all methods": {"on_each_member's_sign": {"agree": 5, "disagree": 0}, "on_each_pair's_order": {"agree": 9, "disagree": 0, "too_close_to_tell": 1}}, "LAK against r²SCAN": {"on_each_member's_sign": {"agree": 5, "disagree": 0}, "on_each_pair's_order": {"agree": 9, "disagree": 0, "too_close_to_tell": 1}, "mean_difference": -0.046, "mean_absolute_difference_as_percent_of_the_mean_size": 8.1, "mean_absolute_difference_in_changes_between_members_as_percent_of_their_mean_size": 10.6}, "HSE06 against r²SCAN": {"on_each_member's_sign": {"agree": 5, "disagree": 0}, "on_each_pair's_order": {"agree": 9, "disagree": 0, "too_close_to_tell": 1}, "mean_difference": -0.056, "mean_absolute_difference_as_percent_of_the_mean_size": 10.6, "mean_absolute_difference_in_changes_between_members_as_percent_of_their_mean_size": 20.0}}}, {"quantity": "the Zn 2p shift of the nearest metal to an H on metal at charge −1 (with two electrons trapped on metals), with the hole, in eV", "methods_and_checks": ["Plane-wave PAW DFT in VASP 6.6.1, with the potentials In_d, Ga_d_GW, Zn, O and H, at 450 eV, in a periodic amorphous cell of about 72 metal atoms, made self-consistent at the one k-point (¼, ¼, ¼). Each run begins with a rough one in PBEsol, which in a charged cell gives a BRMIX warning, as it starts from neutral atoms. Every run is a single point at a structure that r²SCAN relaxed in our DFT code, in a cell that a learned potential had quenched. A defect's structure is a minimum from a search about one site. It needn't be the lowest there, nor its charge the stable one. The cell has one defect for about 100 O, and a uniform background cancels any charge. Its O are matched to the perfect film's by the least movement, which also names any vacant site, and a distance from the defect is from the nearest of that site and its H. r²SCAN and LAK are meta-GGAs, and HSE06 is a screened hybrid. A shift is a core electron's binding energy, as XPS sees it, less its element's mean in the perfect cell. An initial-state shift has no hole, and is that of the depth of r²SCAN's 1s level, for the metals too. A shift with the hole comes from the cost in total energy of taking an electron from one atom's O 1s, In 3d, Ga 2p or Zn 2p shell and out of the cell, while the valence electrons relax, without spin, and the atoms and the other core electrons are held. That cost less the 1s level's depth is set against its mean over eight O, or two atoms of that metal, drawn at random from the perfect cell, and the difference is added to the initial-state shift. A defect's cell is aligned with the perfect one on the levels of the half of the atoms that lie furthest from the defect. The atoms described are any hydroxyl's O, the nearest metal to any H on metal and, where electrons are trapped, the nearby metal or pair of metals whose spheres gain most s electrons in r²SCAN. Beside an H, those must also match the metals that hold the electrons in our DFT code. If that leaves no O or no metal, the most changed one is added, which is that within 4 Å whose 1s level the defect moves most, up or down. In, Ga and Zn count as bonded to O within 2.65, 2.35 and 2.5 Å, and to H within 2.45, 2.2 and 2.25, and H to O within 1.3. An initial-state shift can have the wrong sign beside a defect: in our first 450 or so defects, r²SCAN's hole added 0.4 to 1.0 eV at a hydroxyl, and took 0.3 to 1.0 eV from a metal with trapped electrons, 0.2 ± 0.1 from a hydride's metal and 0.1 ± 0.2 from an O beside a vacancy. Beside a charged defect that was alone, with no free carriers, the shifts would be roughly 0.2 eV higher for each positive charge and lower for each negative one, which can be 100% of them, and that isn't added. The few drawn atoms leave the zero of the shifts with a hole unsure by about 0.04 eV, or 8% of a shift of 0.5 eV. In five defects' cells, a cutoff of 600 eV or four k-points moved r²SCAN's shifts by at most 0.01 eV, or 2% of their mean size. Between gases, such shifts were within about 5% of those of PySCF with all electrons, though each metal had only two or three gases. No larger cell was tried, and no second code has repeated a film. Against hydroxyls' measured O 1s shifts in eight crystalline hydroxides and oxyhydroxides, r²SCAN's were 14% (0.16 eV) off on average, mostly too small, which passes our bar of 25%. LAK's and HSE06's were 12% off. In amorphous InGaZnO₄, ZnGa₂O₄ and ZnAl₂O₄, seven separations of O 1s from a metal's line, less the same in that metal's own oxide, were 92% (0.23 eV) off in r²SCAN, which misses that bar, though the sources themselves scatter by 0.1 to 0.3 eV. The shifts of metal–metal bonds in GaSe and InSe had the right sign and were 33% too small, but are too few for a test. No shift at a vacancy or a hydride was checked."], "members": [{"member": "cell 1, site 138, from a later search, Zn 44 (3 O and 1 H)", "note": "Its form is shallow in r²SCAN, and may ionise in a larger cell. Its form is of a sort that in HSE06 is almost never as stable as charge +1, except in Ga-rich films with no In.", "r²SCAN": -0.16, "LAK": -0.14, "HSE06": -0.2}, {"member": "cell 1, site 149, Zn 61 (3 O and 1 H)", "note": "Its form is shallow in r²SCAN, and may ionise in a larger cell. Its form leaves a lasting rearrangement of the film. Its form lies over another that a wider search found at its site. Its form is of a sort that in HSE06 is almost never as stable as charge +1, except in Ga-rich films with no In.", "r²SCAN": -0.06, "LAK": -0.11, "HSE06": -0.1}, {"member": "cell 2, site 109, from a later search, Zn 42 (3 O and 1 H)", "note": "Its form is shallow in r²SCAN, and may ionise in a larger cell. Its form lies over another that a wider search found at its site. Its form is of a sort that in HSE06 is almost never as stable as charge +1, except in Ga-rich films with no In.", "r²SCAN": 0.1, "LAK": 0.08, "HSE06": 0.06}, {"member": "cell 2, site 133, Zn 40 (3 O and 1 H)", "note": "Its form is shallow in r²SCAN, and may ionise in a larger cell. Its form lies over another that a wider search found at its site. Its form is of a sort that in HSE06 is almost never as stable as charge +1, except in Ga-rich films with no In.", "r²SCAN": 0.35, "LAK": 0.28, "HSE06": 0.29}, {"member": "cell 2, site 133, from a later search, Zn 51 (3 O and 1 H)", "note": "Its form is of a sort that in HSE06 is almost never as stable as charge +1, except in Ga-rich films with no In. Its form relaxes to another structure in HSE06.", "r²SCAN": 0.49, "LAK": 0.44, "HSE06": 0.48}, {"member": "cell 3, site 79, Zn 39 (3 O and 1 H)", "note": "Its form leaves a lasting rearrangement of the film. Its form is of a sort that in HSE06 is almost never as stable as charge +1, except in Ga-rich films with no In.", "r²SCAN": 0.16, "LAK": 0.11, "HSE06": 0.16}, {"member": "cell 4, site 81, Zn 62 (3 O and 1 H)", "note": "Its form is shallow in r²SCAN, and may ionise in a larger cell. Its form lies over another that a wider search found at its site. Its form is of a sort that in HSE06 is almost never as stable as charge +1, except in Ga-rich films with no In.", "r²SCAN": 0.08, "LAK": 0.06, "HSE06": 0.03}, {"member": "cell 4, site 81, from a later search, Zn 62 (3 O and 1 H)", "note": "Its form is shallow in r²SCAN, and may ionise in a larger cell. Its form lies over another that a wider search found at its site. Its form is of a sort that in HSE06 is almost never as stable as charge +1, except in Ga-rich films with no In. Its form relaxes to another structure in HSE06.", "r²SCAN": 0.2, "LAK": 0.16, "HSE06": 0.14}, {"member": "cell 5, site 76, Zn 65 (3 O and 1 H)", "note": "Its form is shallow in r²SCAN, and may ionise in a larger cell. Its form is of a sort that in HSE06 is almost never as stable as charge +1, except in Ga-rich films with no In.", "r²SCAN": 0.14, "LAK": 0.13, "HSE06": 0.11}, {"member": "cell 6, site 120, Zn 42 (3 O and 1 H)", "note": "Its form is shallow in r²SCAN, and may ionise in a larger cell. Its form is of a sort that in HSE06 is almost never as stable as charge +1, except in Ga-rich films with no In.", "r²SCAN": 0.06, "LAK": 0.01, "HSE06": 0.03}, {"member": "cell 6, site 130, Zn 56 (3 O and 1 H)", "note": "Its form lies over another that a wider search found at its site. Its form is of a sort that in HSE06 is almost never as stable as charge +1, except in Ga-rich films with no In.", "r²SCAN": 0.36, "LAK": 0.32, "HSE06": 0.34}, {"member": "cell 7, site 100, Zn 48 (3 O and 1 H)", "note": "Its form lies over another that a wider search found at its site. Its form is of a sort that in HSE06 is almost never as stable as charge +1, except in Ga-rich films with no In.", "r²SCAN": 0.45, "LAK": 0.42, "HSE06": 0.44}, {"member": "cell 7, site 101, from a later search, Zn 49 (3 O and 1 H)", "note": "Its form is shallow in r²SCAN, and may ionise in a larger cell. Its form lies over another that a wider search found at its site. Its form is of a sort that in HSE06 is almost never as stable as charge +1, except in Ga-rich films with no In.", "r²SCAN": 0.14, "LAK": 0.12, "HSE06": 0.09}], "agreement": {"margin": 0.05, "all methods": {"on_each_member's_sign": {"agree": 11, "disagree": 0, "too_close_to_tell": 2}, "on_each_pair's_order": {"agree": 62, "disagree": 0, "too_close_to_tell": 16}}, "LAK against r²SCAN": {"on_each_member's_sign": {"agree": 12, "disagree": 0, "too_close_to_tell": 1}, "on_each_pair's_order": {"agree": 62, "disagree": 0, "too_close_to_tell": 16}, "mean_difference": -0.0331, "mean_absolute_difference_as_percent_of_the_mean_size": 17.1, "mean_absolute_difference_in_changes_between_members_as_percent_of_their_mean_size": 11.8}, "HSE06 against r²SCAN": {"on_each_member's_sign": {"agree": 11, "disagree": 0, "too_close_to_tell": 2}, "on_each_pair's_order": {"agree": 65, "disagree": 0, "too_close_to_tell": 13}, "mean_difference": -0.0338, "mean_absolute_difference_as_percent_of_the_mean_size": 16.0, "mean_absolute_difference_in_changes_between_members_as_percent_of_their_mean_size": 10.3}}}, {"quantity": "the In 3d shift of the nearest metal to an H on metal at charge +1, with the hole, in eV", "methods_and_checks": ["Plane-wave PAW DFT in VASP 6.6.1, with the potentials In_d, Ga_d_GW, Zn, O and H, at 450 eV, in a periodic amorphous cell of about 72 metal atoms, made self-consistent at the one k-point (¼, ¼, ¼). Each run begins with a rough one in PBEsol, which in a charged cell gives a BRMIX warning, as it starts from neutral atoms. Every run is a single point at a structure that r²SCAN relaxed in our DFT code, in a cell that a learned potential had quenched. A defect's structure is a minimum from a search about one site. It needn't be the lowest there, nor its charge the stable one. The cell has one defect for about 100 O, and a uniform background cancels any charge. Its O are matched to the perfect film's by the least movement, which also names any vacant site, and a distance from the defect is from the nearest of that site and its H. r²SCAN and LAK are meta-GGAs, and HSE06 is a screened hybrid. A shift is a core electron's binding energy, as XPS sees it, less its element's mean in the perfect cell. An initial-state shift has no hole, and is that of the depth of r²SCAN's 1s level, for the metals too. A shift with the hole comes from the cost in total energy of taking an electron from one atom's O 1s, In 3d, Ga 2p or Zn 2p shell and out of the cell, while the valence electrons relax, without spin, and the atoms and the other core electrons are held. That cost less the 1s level's depth is set against its mean over eight O, or two atoms of that metal, drawn at random from the perfect cell, and the difference is added to the initial-state shift. A defect's cell is aligned with the perfect one on the levels of the half of the atoms that lie furthest from the defect. The atoms described are any hydroxyl's O, the nearest metal to any H on metal and, where electrons are trapped, the nearby metal or pair of metals whose spheres gain most s electrons in r²SCAN. Beside an H, those must also match the metals that hold the electrons in our DFT code. If that leaves no O or no metal, the most changed one is added, which is that within 4 Å whose 1s level the defect moves most, up or down. In, Ga and Zn count as bonded to O within 2.65, 2.35 and 2.5 Å, and to H within 2.45, 2.2 and 2.25, and H to O within 1.3. An initial-state shift can have the wrong sign beside a defect: in our first 450 or so defects, r²SCAN's hole added 0.4 to 1.0 eV at a hydroxyl, and took 0.3 to 1.0 eV from a metal with trapped electrons, 0.2 ± 0.1 from a hydride's metal and 0.1 ± 0.2 from an O beside a vacancy. Beside a charged defect that was alone, with no free carriers, the shifts would be roughly 0.2 eV higher for each positive charge and lower for each negative one, which can be 100% of them, and that isn't added. The few drawn atoms leave the zero of the shifts with a hole unsure by about 0.04 eV, or 8% of a shift of 0.5 eV. In five defects' cells, a cutoff of 600 eV or four k-points moved r²SCAN's shifts by at most 0.01 eV, or 2% of their mean size. Between gases, such shifts were within about 5% of those of PySCF with all electrons, though each metal had only two or three gases. No larger cell was tried, and no second code has repeated a film. Against hydroxyls' measured O 1s shifts in eight crystalline hydroxides and oxyhydroxides, r²SCAN's were 14% (0.16 eV) off on average, mostly too small, which passes our bar of 25%. LAK's and HSE06's were 12% off. In amorphous InGaZnO₄, ZnGa₂O₄ and ZnAl₂O₄, seven separations of O 1s from a metal's line, less the same in that metal's own oxide, were 92% (0.23 eV) off in r²SCAN, which misses that bar, though the sources themselves scatter by 0.1 to 0.3 eV. The shifts of metal–metal bonds in GaSe and InSe had the right sign and were 33% too small, but are too few for a test. No shift at a vacancy or a hydride was checked."], "members": [{"member": "cell 1, site 149, In 25 (4 O and 1 H)", "r²SCAN": 0.11, "LAK": 0.1, "HSE06": 0.11}, {"member": "cell 2, site 145, In 3 (5 O and 1 H)", "note": "Its form lies over another that a wider search found at its site.", "r²SCAN": 0.14, "LAK": 0.15, "HSE06": 0.13}, {"member": "cell 3, site 79, In 8 (4 O and 1 H)", "r²SCAN": 0.2, "LAK": 0.19, "HSE06": 0.25}, {"member": "cell 3, site 97, In 15 (3 O and 1 H)", "r²SCAN": 0.33, "LAK": 0.36, "HSE06": 0.34}, {"member": "cell 5, site 148, In 19 (3 O and 1 H)", "note": "Its form leaves a lasting rearrangement of the film.", "r²SCAN": -0.01, "LAK": -0.06, "HSE06": 0.01}, {"member": "cell 6, site 133, In 9 (5 O and 1 H)", "r²SCAN": 0.24, "LAK": 0.26, "HSE06": 0.25}, {"member": "cell 7, site 101, In 27 (4 O and 1 H)", "note": "Its form leaves a lasting rearrangement of the film.", "r²SCAN": 0.14, "LAK": 0.11, "HSE06": 0.14}], "agreement": {"margin": 0.05, "all methods": {"on_each_member's_sign": {"agree": 6, "disagree": 0, "too_close_to_tell": 1}, "on_each_pair's_order": {"agree": 16, "disagree": 0, "too_close_to_tell": 5}}, "LAK against r²SCAN": {"on_each_member's_sign": {"agree": 6, "disagree": 0, "too_close_to_tell": 1}, "on_each_pair's_order": {"agree": 16, "disagree": 0, "too_close_to_tell": 5}, "mean_difference": -0.00571, "mean_absolute_difference_as_percent_of_the_mean_size": 13.7, "mean_absolute_difference_in_changes_between_members_as_percent_of_their_mean_size": 26.9}, "HSE06 against r²SCAN": {"on_each_member's_sign": {"agree": 6, "disagree": 0, "too_close_to_tell": 1}, "on_each_pair's_order": {"agree": 17, "disagree": 0, "too_close_to_tell": 4}, "mean_difference": 0.0114, "mean_absolute_difference_as_percent_of_the_mean_size": 8.5, "mean_absolute_difference_in_changes_between_members_as_percent_of_their_mean_size": 17.2}}}, {"quantity": "the In 3d shift of the nearest metal to an H on metal at charge −1 (with two electrons trapped on metals), with the hole, in eV", "methods_and_checks": ["Plane-wave PAW DFT in VASP 6.6.1, with the potentials In_d, Ga_d_GW, Zn, O and H, at 450 eV, in a periodic amorphous cell of about 72 metal atoms, made self-consistent at the one k-point (¼, ¼, ¼). Each run begins with a rough one in PBEsol, which in a charged cell gives a BRMIX warning, as it starts from neutral atoms. Every run is a single point at a structure that r²SCAN relaxed in our DFT code, in a cell that a learned potential had quenched. A defect's structure is a minimum from a search about one site. It needn't be the lowest there, nor its charge the stable one. The cell has one defect for about 100 O, and a uniform background cancels any charge. Its O are matched to the perfect film's by the least movement, which also names any vacant site, and a distance from the defect is from the nearest of that site and its H. r²SCAN and LAK are meta-GGAs, and HSE06 is a screened hybrid. A shift is a core electron's binding energy, as XPS sees it, less its element's mean in the perfect cell. An initial-state shift has no hole, and is that of the depth of r²SCAN's 1s level, for the metals too. A shift with the hole comes from the cost in total energy of taking an electron from one atom's O 1s, In 3d, Ga 2p or Zn 2p shell and out of the cell, while the valence electrons relax, without spin, and the atoms and the other core electrons are held. That cost less the 1s level's depth is set against its mean over eight O, or two atoms of that metal, drawn at random from the perfect cell, and the difference is added to the initial-state shift. A defect's cell is aligned with the perfect one on the levels of the half of the atoms that lie furthest from the defect. The atoms described are any hydroxyl's O, the nearest metal to any H on metal and, where electrons are trapped, the nearby metal or pair of metals whose spheres gain most s electrons in r²SCAN. Beside an H, those must also match the metals that hold the electrons in our DFT code. If that leaves no O or no metal, the most changed one is added, which is that within 4 Å whose 1s level the defect moves most, up or down. In, Ga and Zn count as bonded to O within 2.65, 2.35 and 2.5 Å, and to H within 2.45, 2.2 and 2.25, and H to O within 1.3. An initial-state shift can have the wrong sign beside a defect: in our first 450 or so defects, r²SCAN's hole added 0.4 to 1.0 eV at a hydroxyl, and took 0.3 to 1.0 eV from a metal with trapped electrons, 0.2 ± 0.1 from a hydride's metal and 0.1 ± 0.2 from an O beside a vacancy. Beside a charged defect that was alone, with no free carriers, the shifts would be roughly 0.2 eV higher for each positive charge and lower for each negative one, which can be 100% of them, and that isn't added. The few drawn atoms leave the zero of the shifts with a hole unsure by about 0.04 eV, or 8% of a shift of 0.5 eV. In five defects' cells, a cutoff of 600 eV or four k-points moved r²SCAN's shifts by at most 0.01 eV, or 2% of their mean size. Between gases, such shifts were within about 5% of those of PySCF with all electrons, though each metal had only two or three gases. No larger cell was tried, and no second code has repeated a film. Against hydroxyls' measured O 1s shifts in eight crystalline hydroxides and oxyhydroxides, r²SCAN's were 14% (0.16 eV) off on average, mostly too small, which passes our bar of 25%. LAK's and HSE06's were 12% off. In amorphous InGaZnO₄, ZnGa₂O₄ and ZnAl₂O₄, seven separations of O 1s from a metal's line, less the same in that metal's own oxide, were 92% (0.23 eV) off in r²SCAN, which misses that bar, though the sources themselves scatter by 0.1 to 0.3 eV. The shifts of metal–metal bonds in GaSe and InSe had the right sign and were 33% too small, but are too few for a test. No shift at a vacancy or a hydride was checked."], "members": [{"member": "cell 2, site 145, In 3 (4 O and 1 H)", "note": "Its form is shallow in r²SCAN, and may ionise in a larger cell. Its form leaves a lasting rearrangement of the film. Its form lies over another that a wider search found at its site. Its form is of a sort that in HSE06 is almost never as stable as charge +1, except in Ga-rich films with no In.", "r²SCAN": 0.24, "LAK": 0.24, "HSE06": 0.23}, {"member": "cell 3, site 73, from a later search, In 22 (4 O and 1 H)", "note": "Its form is shallow in r²SCAN, and may ionise in a larger cell. Its form is of a sort that in HSE06 is almost never as stable as charge +1, except in Ga-rich films with no In.", "r²SCAN": -0.04, "LAK": -0.04, "HSE06": -0.05}, {"member": "cell 3, site 97, In 15 (4 O and 1 H)", "note": "Its form is shallow in r²SCAN, and may ionise in a larger cell. Its form lies over another that a wider search found at its site. Its form is of a sort that in HSE06 is almost never as stable as charge +1, except in Ga-rich films with no In.", "r²SCAN": 0.1, "LAK": 0.12, "HSE06": 0.09}, {"member": "cell 4, site 115, In 0 (4 O and 1 H)", "note": "Its form is shallow in r²SCAN, and may ionise in a larger cell. Its form lies over another that a wider search found at its site. Its form is of a sort that in HSE06 is almost never as stable as charge +1, except in Ga-rich films with no In.", "r²SCAN": -0.17, "LAK": -0.22, "HSE06": -0.18}, {"member": "cell 5, site 123, In 21 (4 O and 1 H)", "note": "Its form is shallow in r²SCAN, and may ionise in a larger cell. Its form lies over another that a wider search found at its site. Its form is of a sort that in HSE06 is almost never as stable as charge +1, except in Ga-rich films with no In.", "r²SCAN": -0.23, "LAK": -0.26, "HSE06": -0.22}, {"member": "cell 5, site 148, In 26 (4 O and 1 H)", "note": "Its form is shallow in r²SCAN, and may ionise in a larger cell. Its form is of a sort that in HSE06 is almost never as stable as charge +1, except in Ga-rich films with no In.", "r²SCAN": -0.17, "LAK": -0.21, "HSE06": -0.19}, {"member": "cell 6, site 130, from a later search, In 15 (4 O and 1 H)", "note": "Its form is shallow in r²SCAN, and may ionise in a larger cell. Its form lies over another that a wider search found at its site. Its form is of a sort that in HSE06 is almost never as stable as charge +1, except in Ga-rich films with no In.", "r²SCAN": 0.07, "LAK": 0.06, "HSE06": 0.08}, {"member": "cell 7, site 101, In 27 (4 O and 1 H)", "note": "Its form is shallow in r²SCAN, and may ionise in a larger cell. Its form lies over another that a wider search found at its site. Its form is of a sort that in HSE06 is almost never as stable as charge +1, except in Ga-rich films with no In.", "r²SCAN": -0.48, "LAK": -0.53, "HSE06": -0.51}], "agreement": {"margin": 0.05, "all methods": {"on_each_member's_sign": {"agree": 7, "disagree": 0, "too_close_to_tell": 1}, "on_each_pair's_order": {"agree": 24, "disagree": 0, "too_close_to_tell": 4}}, "LAK against r²SCAN": {"on_each_member's_sign": {"agree": 7, "disagree": 0, "too_close_to_tell": 1}, "on_each_pair's_order": {"agree": 24, "disagree": 0, "too_close_to_tell": 4}, "mean_difference": -0.02, "mean_absolute_difference_as_percent_of_the_mean_size": 13.3, "mean_absolute_difference_in_changes_between_members_as_percent_of_their_mean_size": 11.7}, "HSE06 against r²SCAN": {"on_each_member's_sign": {"agree": 7, "disagree": 0, "too_close_to_tell": 1}, "on_each_pair's_order": {"agree": 24, "disagree": 0, "too_close_to_tell": 4}, "mean_difference": -0.00875, "mean_absolute_difference_as_percent_of_the_mean_size": 7.3, "mean_absolute_difference_in_changes_between_members_as_percent_of_their_mean_size": 5.7}}}]}